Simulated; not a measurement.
{"series": "On fluorides and fluorinated surfaces, a metal atom takes 2 H in exchange for the surface's halide", "what_changes": "the surface", "about": "These values are gathered from the members' own records, and the series may have further members that aren't given here. A pair of members is compared in the methods that have both. The methods disagree on it if two put it in opposite orders, each by more than any stated margin, and it's otherwise too close to tell if one is within that margin. Signs are counted likewise. A percentage is null where the mean size is within the margin. Agreement between methods doesn't show that they're right.", "quantities": [{"quantity": "the energy to take up the last ligand from its acid, in eV", "methods_and_checks": ["A model of a step in thermal atomic layer etching. Materials and reagents are varied systematically, so this pair needn't be a known or workable etch. Each value is the energy of its equation's right side less the left, so a large positive one is a very unfavourable step. What isn't in square brackets is a gas. Each gas is the one written molecule, though some would condense or form dimers, as those of Al and Ga do strongly. Plane-wave PAW DFT, with no zero-point terms. Learned potentials proposed the structures, r²SCAN+rVV10 converged them, and any other method is a single point on those. RPBE has no dispersion term, so can put a state that dispersion binds, as it does a large adsorbed molecule, far too high. This sort missed our check against the temperatures at which chlorosilanes and TiCl₄ begin to etch fluoride powders, which tests only an order. Over 17 cases, the energy of an atom's whole removal from one flat face in r²SCAN+rVV10 put 28 of 38 like pairs (74%) in the measured order, where the mark was 75% and chance gives 50%. Those cases rest on seven slabs, and no other ligand or sort of surface was tested. With two or more ligands on the atom, one search alone can miss a far lower form. "], "members": [{"member": "BaF₂(111)", "note": "[Ba with 1 H] + H₂ → [Ba with 2 H] + HF. With 2 H, a form with a ligand on a neighbouring atom may lie lower.", "r²SCAN+rVV10": 2.52, "HSE06-D3(BJ)": 2.3, "rev-vdW-DF2": 2.46, "RPBE": 2.32, "ωB97M-V": 2.4}, {"member": "CaF₂(111)", "note": "[Ca with 1 H] + H₂ → [Ca with 2 H] + HF. With 2 H, a form with a ligand on a neighbouring atom may lie lower.", "r²SCAN+rVV10": 2.55, "HSE06-D3(BJ)": 2.33, "rev-vdW-DF2": 2.47, "RPBE": 2.31, "ωB97M-V": 2.43}, {"member": "CdF₂(111)", "note": "One of its states wasn't found as a sound minimum, though it may have one."}, {"member": "GaF₃(01-12) at its fivefold site", "note": "[Ga with 1 H] + H₂ → [Ga with 2 H] + HF. By a learned potential, the surface with 2 H on its Ga atom and 2 F fewer is metastable by about 2.9 eV.", "r²SCAN+rVV10": 1.41, "rev-vdW-DF2": 1.19, "RPBE": 1.08, "ωB97M-V": 1.29}, {"member": "HfF₄(-111)", "note": "[Hf with 1 H] + H₂ → [Hf with 2 H] + HF. With 1 H, 1 H lies under the surface, and no way there was calculated. So that state's energy isn't that of binding on top. With 2 H, a form with a ligand on a neighbouring atom may lie lower. With 2 H, 1 H lies under the surface, and no way there was calculated. So that state's energy isn't that of binding on top. This slab ends otherwise than ZrF₄'s of the same face, with two terminal F on the site for one, so their difference isn't the element's.", "r²SCAN+rVV10": 2.16, "HSE06-D3(BJ)": 1.99, "rev-vdW-DF2": 2.09, "RPBE": 2.03, "ωB97M-V": 2.11}, {"member": "HfF₄(100)", "note": "[Hf with 1 H] + H₂ → [Hf with 2 H] + HF. With 2 H, a form with a ligand on a neighbouring atom may lie lower. With 2 H, 1 H lies under the surface, and no way there was calculated. So that state's energy isn't that of binding on top.", "r²SCAN+rVV10": 2.27, "HSE06-D3(BJ)": 1.98, "rev-vdW-DF2": 2.07, "RPBE": 1.78, "ωB97M-V": 2.17}, {"member": "HfF₄(100) with one added HfF₄ unit", "note": "[Hf with 1 H] + H₂ → [Hf with 2 H] + HF. It starts from a rebuilt surface, 0.09 eV below the prepared one in r²SCAN+rVV10, in which the Hf atom has 6 F as neighbours. HSE06-D3(BJ), rev-vdW-DF2 and above all RPBE put the prepared surface below the rebuilt one, which shifts their values wherever only one side is rebuilt. With 1 H, 1 H lies under the surface, and no way there was calculated. So that state's energy isn't that of binding on top. With 2 H, a form with a ligand on a neighbouring atom may lie lower. With 2 H, the Hf atom has moved 2.8 Å from its place in the rebuilt surface.", "r²SCAN+rVV10": 2.05, "HSE06-D3(BJ)": 1.69, "RPBE": 1.3, "ωB97M-V": 1.98}, {"member": "InF₃(01-12)", "note": "[In with 1 H] + H₂ → [In with 2 H] + HF. With 1 H, 1 H lies under the surface, and no way there was calculated. So that state's energy isn't that of binding on top. With 2 H, a ligand is mainly bonded to a neighbouring In atom. By a learned potential, the surface with 2 H on its In atom and 2 F fewer is metastable by about 1.8 eV.", "r²SCAN+rVV10": 1.07, "HSE06-D3(BJ)": 0.81, "rev-vdW-DF2": 0.82, "RPBE": 0.76, "ωB97M-V": 0.93}, {"member": "LaF₃(0001)", "note": "[La with 1 H] + H₂ → [La with 2 H] + HF. With 1 H, 1 H lies under the surface, and no way there was calculated. So that state's energy isn't that of binding on top. With 2 H, a form with a ligand on a neighbouring atom may lie lower.", "r²SCAN+rVV10": 2.47, "HSE06-D3(BJ)": 2.23, "rev-vdW-DF2": 2.39, "ωB97M-V": 2.38}, {"member": "MgF₂(110)", "note": "[Mg with 1 H] + H₂ → [Mg with 2 H] + HF. By a learned potential, the surface with 2 H on its Mg atom and 2 F fewer is metastable by about 0.3 eV.", "r²SCAN+rVV10": 2.63, "HSE06-D3(BJ)": 2.38, "rev-vdW-DF2": 2.48, "RPBE": 2.23, "ωB97M-V": 2.51}, {"member": "NiF₂(110)", "note": "[Ni with 1 H] + H₂ → [Ni with 2 H] + HF. With 1 H, 1 H lies under the surface, and no way there was calculated. So that state's energy isn't that of binding on top. With 2 H, 1 H lies under the surface, and no way there was calculated. So that state's energy isn't that of binding on top. HSE06-D3(BJ) and rev-vdW-DF2 are less sure here.", "r²SCAN+rVV10": 1.36, "HSE06-D3(BJ)": 1.1, "rev-vdW-DF2": 0.81, "RPBE": 0.5, "ωB97M-V": 1.34}, {"member": "SnF₄(001)", "note": "[Sn with 1 H] + H₂ → [Sn with 2 H] + HF. With 2 H, 1 H lies under the surface, and no way there was calculated. So that state's energy isn't that of binding on top. By a learned potential, the surface with 2 H on its Sn atom and 2 F fewer is metastable by about 0.7 eV.", "r²SCAN+rVV10": 0.57, "HSE06-D3(BJ)": 0.2, "rev-vdW-DF2": 0.36, "RPBE": 0.12, "ωB97M-V": 0.38}, {"member": "SrF₂(111)", "note": "[Sr with 1 H] + H₂ → [Sr with 2 H] + HF.", "r²SCAN+rVV10": 2.53, "HSE06-D3(BJ)": 2.32, "rev-vdW-DF2": 2.46, "RPBE": 2.31, "ωB97M-V": 2.4}, {"member": "YF₃(010)", "note": "[Y with 1 H] + H₂ → [Y with 2 H] + HF. With 2 H, a form with a ligand on a neighbouring atom may lie lower. With 2 H, 2 H lie under the surface, and no way there was calculated. So that state's energy isn't that of binding on top.", "r²SCAN+rVV10": 2.46, "HSE06-D3(BJ)": 2.07, "rev-vdW-DF2": 2.22, "RPBE": 1.81, "ωB97M-V": 2.36}, {"member": "ZnF₂(110)", "note": "[Zn with 1 H] + H₂ → [Zn with 2 H] + HF. With 1 H, 1 H lies under the surface, and no way there was calculated. So that state's energy isn't that of binding on top. With 2 H, 1 H lies under the surface, and no way there was calculated. So that state's energy isn't that of binding on top. By a learned potential, the surface with 2 H on its Zn atom and 2 F fewer is metastable by about 2.4 eV.", "r²SCAN+rVV10": 1.51, "RPBE": 0.94, "ωB97M-V": 1.41}, {"member": "amorphous AlF₃", "note": "[Al with 1 H] + H₂ → [Al with 2 H] + HF. Its own record lists a doubt.", "r²SCAN+rVV10": 2.29, "HSE06-D3(BJ)": 2.02, "rev-vdW-DF2": 2.08, "ωB97M-V": 2.2}, {"member": "amorphous AlOF", "note": "[Al with 1 H] + H₂ → [Al with 2 H] + HF. It starts from a rebuilt surface, 0.21 eV below the prepared one in r²SCAN+rVV10, in which the Al atom has 4 F and 2 O as neighbours. An O and an F have also traded sites about 5 Å from that atom, which gives 0.05 eV of that gain. Its own record lists a doubt.", "r²SCAN+rVV10": 2.25, "HSE06-D3(BJ)": 1.99, "rev-vdW-DF2": 2.08, "RPBE": 1.84, "ωB97M-V": 2.16}, {"member": "amorphous Al₂O₃ with 7.2 F per nm²", "note": "[Al with 1 H] + H₂ → [Al with 2 H] + HF. With 2 H, the Al atom has moved 2.7 Å from its site. By a learned potential, the surface with 2 H on its Al atom and 2 F fewer is metastable by about 0.3 eV. The whole face can rebuild to a lower form. Its own record lists a doubt.", "r²SCAN+rVV10": 2.1, "HSE06-D3(BJ)": 1.91, "rev-vdW-DF2": 1.91, "RPBE": 1.66, "ωB97M-V": 1.92}, {"member": "amorphous HfF₄", "note": "[Hf with 1 H] + H₂ → [Hf with 2 H] + HF. With 1 H, 1 H lies under the surface, and no way there was calculated. So that state's energy isn't that of binding on top. With 2 H, a form with a ligand on a neighbouring atom may lie lower. With 2 H, 1 H lies under the surface, and no way there was calculated. So that state's energy isn't that of binding on top. Its own record lists a doubt.", "r²SCAN+rVV10": 2.29, "HSE06-D3(BJ)": 2.01, "rev-vdW-DF2": 2.1, "RPBE": 1.86}, {"member": "amorphous HfOF₂", "note": "[Hf with 1 H] + H₂ → [Hf with 2 H] + HF. It starts from a rebuilt surface, 0.24 eV below the prepared one in r²SCAN+rVV10, in which the Hf atom has moved 2.1 Å and has 6 F and 1 O as neighbours. With 2 H, a form with a ligand on a neighbouring atom may lie lower. With 2 H, 1 H lies under the surface, and no way there was calculated. So that state's energy isn't that of binding on top. Its own record lists a doubt.", "r²SCAN+rVV10": 2.02, "HSE06-D3(BJ)": 1.74, "rev-vdW-DF2": 1.89, "RPBE": 1.64, "ωB97M-V": 1.92}, {"member": "amorphous HfO₂ with 6.7 F per nm²", "note": "[Hf with 1 H] + H₂ → [Hf with 2 H] + HF. It starts from a rebuilt surface, 0.21 eV below the prepared one in r²SCAN+rVV10, in which the Hf atom has 5 F and 1 O as neighbours. An O and an F beside that atom have traded sites. With 1 H, 1 H lies under the surface, and no way there was calculated. So that state's energy isn't that of binding on top. With 2 H, a form with a ligand on a neighbouring atom may lie lower. With 2 H, 1 H lies under the surface, and no way there was calculated. So that state's energy isn't that of binding on top. The whole face can rebuild to a lower form. Its own record lists a doubt.", "HSE06-D3(BJ)": 1.98, "rev-vdW-DF2": 2.11, "RPBE": 2.03, "ωB97M-V": 2.05}, {"member": "amorphous ZrF₄", "note": "[Zr with 1 H] + H₂ → [Zr with 2 H] + HF. With 1 H, 1 H lies under the surface, and no way there was calculated. So that state's energy isn't that of binding on top. With 2 H, a form with a ligand on a neighbouring atom may lie lower. With 2 H, 2 H lie under the surface, and no way there was calculated. So that state's energy isn't that of binding on top. Its own record lists a doubt.", "r²SCAN+rVV10": 2.06, "HSE06-D3(BJ)": 1.75, "rev-vdW-DF2": 1.89, "ωB97M-V": 1.98}, {"member": "fluorinated anatase TiO₂(101), with 10.3 F per nm²", "note": "[Ti with 1 H] + H₂ → [Ti with 2 H] + HF. By a learned potential, the surface with 2 H on its Ti atom and 2 F fewer is metastable by about 2.7 eV.", "r²SCAN+rVV10": 1.71, "HSE06-D3(BJ)": 1.42, "rev-vdW-DF2": 1.64, "RPBE": 1.52, "ωB97M-V": 1.48}, {"member": "fluorinated bixbyite In₂O₃(111), with 3.4 F per nm²", "note": "[In with 1 H] + H₂ → [In with 2 H] + HF. By a learned potential, the surface with 2 H on its In atom and 2 F fewer is metastable by about 2.6 eV.", "r²SCAN+rVV10": 1.67, "HSE06-D3(BJ)": 1.38, "rev-vdW-DF2": 1.47, "RPBE": 1.27, "ωB97M-V": 1.61}, {"member": "fluorinated bixbyite Y₂O₃(111), with 3.1 F per nm²", "note": "[Y with 1 H] + H₂ → [Y with 2 H] + HF. With 2 H, a form with a ligand on a neighbouring atom may lie lower.", "r²SCAN+rVV10": 2.48, "HSE06-D3(BJ)": 2.24, "rev-vdW-DF2": 2.37, "RPBE": 2.18, "ωB97M-V": 2.38}, {"member": "fluorinated monoclinic HfO₂(-111), with 18.3 F per nm²", "note": "[Hf with 1 H] + H₂ → [Hf with 2 H] + HF. It starts from a rebuilt surface, 1.19 eV below the prepared one in r²SCAN+rVV10, in which the Hf atom has already come out onto the surface, 6.3 Å from its site, and has 6 F as neighbours. An O and an F have also traded sites 8 Å from that atom, which gives 0.2 eV of that gain. With 1 H, 1 of the surface's own O has changed site. That state's energy includes this, on which the methods can differ much. With 1 H, the Hf atom has moved 6.5 Å from its place in the rebuilt surface. With 2 H, a form with a ligand on a neighbouring atom may lie lower. With 2 H, 1 of the surface's own O has changed site. That state's energy includes this, on which the methods can differ much. With 2 H, the Hf atom has sunk back towards the slab, which undoes part of the rebuilding. The whole face can rebuild to a lower form. Its own record lists a doubt.", "r²SCAN+rVV10": 1.94, "HSE06-D3(BJ)": 1.74, "rev-vdW-DF2": 1.92, "ωB97M-V": 2.02}, {"member": "fluorinated monoclinic ZrO₂(-111), with 18.0 F per nm²", "note": "[Zr with 1 H] + H₂ → [Zr with 2 H] + HF. It starts from a rebuilt surface, 0.85 eV below the prepared one in r²SCAN+rVV10, in which the Zr atom has already come out onto the surface, 6.4 Å from its site, and has 6 F as neighbours. An O and an F have also traded sites 8 Å from that atom, which gives 0.2 eV of that gain. With 1 H, 1 of the surface's own O has changed site. That state's energy includes this, on which the methods can differ much. With 1 H, the Zr atom has sunk back towards the slab, which undoes part of the rebuilding. With 2 H, a form with a ligand on a neighbouring atom may lie lower. With 2 H, 1 of the surface's own O has changed site. That state's energy includes this, on which the methods can differ much. With 2 H, the Zr atom has sunk back towards the slab, which undoes part of the rebuilding. The whole face can rebuild to a lower form. Its own record lists a doubt.", "r²SCAN+rVV10": 1.93, "HSE06-D3(BJ)": 1.54, "rev-vdW-DF2": 1.68, "RPBE": 1.28, "ωB97M-V": 1.87}, {"member": "fluorinated rutile SnO₂(110), with 9.3 F per nm²", "note": "[Sn with 1 H] + H₂ → [Sn with 2 H] + HF. With 2 H, 1 of the surface's own O has changed site. That state's energy includes this, on which the methods can differ much. By a learned potential, the surface with 2 H on its Sn atom and 2 F fewer is metastable by about 3.4 eV. Its own record lists a doubt.", "r²SCAN+rVV10": 2.58, "HSE06-D3(BJ)": 2.25, "rev-vdW-DF2": 2.25, "RPBE": 1.95, "ωB97M-V": 2.57}, {"member": "fluorinated wurtzite ZnO(10-10), with 11.9 F per nm²", "note": "[Zn with 1 H] + H₂ → [Zn with 2 H] + HF. With 1 H, 1 of the surface's own O has changed site. That state's energy includes this, on which the methods can differ much. With 1 H, the Zn atom has moved 4.3 Å from its site, and is already partly removed. With 2 H, 1 of the surface's own O has changed site. That state's energy includes this, on which the methods can differ much. With 2 H, the Zn atom has moved 4.4 Å from its site, and is already partly removed. By a learned potential, the surface with 1 H on its Zn atom and 1 F fewer is metastable by about 0.7 eV. The whole face can rebuild to a lower form.", "r²SCAN+rVV10": 0.95, "rev-vdW-DF2": 0.82, "RPBE": 0.65, "ωB97M-V": 0.86}, {"member": "fluorinated α-Al₂O₃(0001), with 10.2 F per nm²", "note": "[Al with 1 H] + H₂ → [Al with 2 H] + HF. It starts from a rebuilt surface, 0.97 eV below the prepared one in r²SCAN+rVV10, in which the Al atom has moved 5.5 Å and has 3 F and 3 O as neighbours. With 1 H, 1 of the surface's own F has gone to a new site, and that state's energy includes this, on which the methods can differ much. With 2 H, a ligand is mainly bonded to a neighbouring Al atom. By a learned potential, the surface with 2 H on its Al atom and 2 F fewer is metastable by about 0.6 eV. Its own record lists a doubt.", "r²SCAN+rVV10": 2.33, "HSE06-D3(BJ)": 2.17, "rev-vdW-DF2": 2.24, "RPBE": 2.2, "ωB97M-V": 2.3}, {"member": "fluorinated α-Al₂O₃(0001), with 15.3 F per nm²", "note": "[Al with 1 H] + H₂ → [Al with 2 H] + HF. Its own record lists a doubt.", "r²SCAN+rVV10": 2.21, "HSE06-D3(BJ)": 1.93, "rev-vdW-DF2": 2.0, "RPBE": 1.7, "ωB97M-V": 2.12}, {"member": "fluorinated β-Ga₂O₃(010), with 11.6 F per nm²", "note": "[Ga with 1 H] + H₂ → [Ga with 2 H] + HF. With 1 H, 2 of the surface's own F have gone to new sites, and that state's energy includes this, on which the methods can differ much. With 2 H, 2 of the surface's own F have gone to new sites, and that state's energy includes this, on which the methods can differ much. By a learned potential, the surface with 2 H on its Ga atom and 2 F fewer is metastable by about 1.3 eV. The whole face can rebuild to a lower form.", "r²SCAN+rVV10": 1.59, "HSE06-D3(BJ)": 1.34, "rev-vdW-DF2": 1.37, "RPBE": 1.12, "ωB97M-V": 1.55}, {"member": "α-AlF₃(01-12) at its fivefold site", "note": "[Al with 1 H] + H₂ → [Al with 2 H] + HF. With 2 H, a form with a ligand on a neighbouring atom may lie lower. With 2 H, 1 H lies under the surface, and no way there was calculated. So that state's energy isn't that of binding on top. By a learned potential, the surface with 1 H on its Al atom and 1 F fewer is metastable by about 0.5 eV.", "r²SCAN+rVV10": 2.35, "HSE06-D3(BJ)": 2.06, "rev-vdW-DF2": 2.14, "RPBE": 1.87, "ωB97M-V": 2.25}, {"member": "α-AlF₃(01-12) at its sixfold site", "note": "[Al with 1 H] + H₂ → [Al with 2 H] + HF. With 2 H, a form with a ligand on a neighbouring atom may lie lower.", "r²SCAN+rVV10": 2.36, "HSE06-D3(BJ)": 2.08, "rev-vdW-DF2": 2.13, "RPBE": 1.84, "ωB97M-V": 2.26}, {"member": "α-AlF₃(01-12) with one added AlF₃ unit", "note": "[Al with 1 H] + H₂ → [Al with 2 H] + HF. By a learned potential, the surface with 2 H on its Al atom and 2 F fewer is metastable by about 0.2 eV.", "r²SCAN+rVV10": 2.33, "HSE06-D3(BJ)": 2.07, "rev-vdW-DF2": 2.13, "RPBE": 1.87, "ωB97M-V": 2.24}, {"member": "α-AlF₃(11-20)", "note": "[Al with 1 H] + H₂ → [Al with 2 H] + HF.", "r²SCAN+rVV10": 2.38, "HSE06-D3(BJ)": 2.11, "rev-vdW-DF2": 2.16, "RPBE": 1.86, "ωB97M-V": 2.3}, {"member": "β-PbF₂(111)", "note": "[Pb with 1 H] + H₂ → [Pb with 2 H] + HF. With 1 H, 1 H lies under the surface, and no way there was calculated. So that state's energy isn't that of binding on top. With 1 H, 1 of the surface's own F has gone to a new site, and that state's energy includes this, on which the methods can differ much. With 2 H, 1 H lies under the surface, and no way there was calculated. So that state's energy isn't that of binding on top. With 2 H, 2 of the surface's own F have gone to new sites, and that state's energy includes this, on which the methods can differ much. By a learned potential, the surface with 2 H on its Pb atom and 2 F fewer is metastable by about 1.4 eV. With a first anionic ligand this site rebuilds locally, which in three cases gained only 0.1 to 0.2 eV in r²SCAN+rVV10. The other methods probably differ mostly over that, and not over the exchange. The vacancy rebuilds likewise. The whole face can rebuild to a lower form. Its own record lists a doubt.", "r²SCAN+rVV10": 1.71, "HSE06-D3(BJ)": 1.41, "rev-vdW-DF2": 1.63, "RPBE": 1.41, "ωB97M-V": 1.65}, {"member": "β-ZrF₄(-111)", "note": "[Zr with 1 H] + H₂ → [Zr with 2 H] + HF. With 1 H, 1 H lies under the surface, and no way there was calculated. So that state's energy isn't that of binding on top. With 1 H, the Zr atom has moved 3.0 Å from its site. With 2 H, a form with a ligand on a neighbouring atom may lie lower. With 2 H, 1 H lies under the surface, and no way there was calculated. So that state's energy isn't that of binding on top. With 2 H, the Zr atom has moved 3.1 Å from its site.", "r²SCAN+rVV10": 1.89, "HSE06-D3(BJ)": 1.58, "rev-vdW-DF2": 1.73, "RPBE": 1.46, "ωB97M-V": 1.83}, {"member": "β-ZrF₄(100)", "note": "[Zr with 1 H] + H₂ → [Zr with 2 H] + HF. With 1 H, 1 H lies under the surface, and no way there was calculated. So that state's energy isn't that of binding on top. With 2 H, a form with a ligand on a neighbouring atom may lie lower. With 2 H, 1 H lies under the surface, and no way there was calculated. So that state's energy isn't that of binding on top.", "r²SCAN+rVV10": 2.26, "HSE06-D3(BJ)": 2.03, "rev-vdW-DF2": 2.18, "RPBE": 2.04, "ωB97M-V": 2.13}, {"member": "β-ZrF₄(100) with one added ZrF₄ unit", "note": "[Zr with 1 H] + H₂ → [Zr with 2 H] + HF. It starts from a rebuilt surface, 0.06 eV below the prepared one in r²SCAN+rVV10, in which the Zr atom has 6 F as neighbours. HSE06-D3(BJ), rev-vdW-DF2 and above all RPBE put the prepared surface below the rebuilt one, which shifts their values wherever only one side is rebuilt. With 1 H, 1 H lies under the surface, and no way there was calculated. So that state's energy isn't that of binding on top. With 2 H, a form with a ligand on a neighbouring atom may lie lower. With 2 H, the Zr atom has moved 2.8 Å from its place in the rebuilt surface.", "r²SCAN+rVV10": 1.96, "HSE06-D3(BJ)": 1.64, "rev-vdW-DF2": 1.74, "ωB97M-V": 1.93}]}, {"quantity": "the energy for the atom to leave with its ligands, in eV", "methods_and_checks": ["A model of a step in thermal atomic layer etching. Materials and reagents are varied systematically, so this pair needn't be a known or workable etch. Each value is the energy of its equation's right side less the left, so a large positive one is a very unfavourable step. What isn't in square brackets is a gas. Each gas is the one written molecule, though some would condense or form dimers, as those of Al and Ga do strongly. Plane-wave PAW DFT, with no zero-point terms. Learned potentials proposed the structures, r²SCAN+rVV10 converged them, and any other method is a single point on those. RPBE has no dispersion term, so can put a state that dispersion binds, as it does a large adsorbed molecule, far too high. This sort missed our check against the temperatures at which chlorosilanes and TiCl₄ begin to etch fluoride powders, which tests only an order. Over 17 cases, the energy of an atom's whole removal from one flat face in r²SCAN+rVV10 put 28 of 38 like pairs (74%) in the measured order, where the mark was 75% and chance gives 50%. Those cases rest on seven slabs, and no other ligand or sort of surface was tested. With two or more ligands on the atom, one search alone can miss a far lower form. "], "members": [{"member": "BaF₂(111)", "note": "[Ba with 2 H] → [vacancy] + BaH₂. With 2 H, a form with a ligand on a neighbouring atom may lie lower.", "r²SCAN+rVV10": 5.83, "HSE06-D3(BJ)": 5.81, "rev-vdW-DF2": 5.42, "RPBE": 4.32, "ωB97M-V": 6.06}, {"member": "CaF₂(111)", "note": "[Ca with 2 H] → [vacancy] + CaH₂. With 2 H, a form with a ligand on a neighbouring atom may lie lower.", "r²SCAN+rVV10": 6.15, "HSE06-D3(BJ)": 6.11, "rev-vdW-DF2": 5.63, "RPBE": 4.6, "ωB97M-V": 6.15}, {"member": "CdF₂(111)", "note": "One of its states wasn't found as a sound minimum, though it may have one."}, {"member": "GaF₃(01-12) at its fivefold site", "note": "[Ga with 2 H] → [vacancy] + GaH₂F. By a learned potential, the surface with 2 H on its Ga atom and 2 F fewer is metastable by about 2.9 eV. In r²SCAN+rVV10 the vacancy can heal by 1.1 eV.", "r²SCAN+rVV10": 3.02, "HSE06-D3(BJ)": 2.68, "rev-vdW-DF2": 2.39, "RPBE": 1.19, "ωB97M-V": 2.81}, {"member": "HfF₄(-111)", "note": "[Hf with 2 H] → [vacancy] + HfH₂F₂. With 2 H, a form with a ligand on a neighbouring atom may lie lower. With 2 H, 1 H lies under the surface, and no way there was calculated. So that state's energy isn't that of binding on top. This slab ends otherwise than ZrF₄'s of the same face, with two terminal F on the site for one, so their difference isn't the element's.", "r²SCAN+rVV10": 3.18, "HSE06-D3(BJ)": 3.07, "rev-vdW-DF2": 2.7, "RPBE": 1.61, "ωB97M-V": 3.0}, {"member": "HfF₄(100)", "note": "[Hf with 2 H] → [vacancy] + HfH₂F₂. With 2 H, a form with a ligand on a neighbouring atom may lie lower. With 2 H, 1 H lies under the surface, and no way there was calculated. So that state's energy isn't that of binding on top.", "r²SCAN+rVV10": 3.6, "HSE06-D3(BJ)": 3.31, "rev-vdW-DF2": 2.82, "RPBE": 1.16, "ωB97M-V": 3.57}, {"member": "HfF₄(100) with one added HfF₄ unit", "note": "[Hf with 2 H] → [vacancy] + HfH₂F₂. It starts from a rebuilt surface, 0.09 eV below the prepared one in r²SCAN+rVV10, in which the Hf atom has 6 F as neighbours. HSE06-D3(BJ), rev-vdW-DF2 and above all RPBE put the prepared surface below the rebuilt one, which shifts their values wherever only one side is rebuilt. With 2 H, a form with a ligand on a neighbouring atom may lie lower. With 2 H, the Hf atom has moved 2.8 Å from its place in the rebuilt surface.", "r²SCAN+rVV10": 2.57, "HSE06-D3(BJ)": 2.23, "rev-vdW-DF2": 1.9, "RPBE": 0.4, "ωB97M-V": 2.42}, {"member": "InF₃(01-12)", "note": "[In with 2 H] → [vacancy] + InH₂F. With 2 H, a ligand is mainly bonded to a neighbouring In atom. By a learned potential, the surface with 2 H on its In atom and 2 F fewer is metastable by about 1.8 eV.", "r²SCAN+rVV10": 3.1, "HSE06-D3(BJ)": 2.89, "rev-vdW-DF2": 2.54, "RPBE": 1.45, "ωB97M-V": 2.94}, {"member": "LaF₃(0001)", "note": "[La with 2 H] → [vacancy] + LaH₂F. With 2 H, a form with a ligand on a neighbouring atom may lie lower.", "r²SCAN+rVV10": 6.59, "HSE06-D3(BJ)": 6.35, "rev-vdW-DF2": 5.82, "RPBE": 3.9, "ωB97M-V": 6.72}, {"member": "MgF₂(110)", "note": "[Mg with 2 H] → [vacancy] + MgH₂. By a learned potential, the surface with 2 H on its Mg atom and 2 F fewer is metastable by about 0.3 eV. In r²SCAN+rVV10 the vacancy can heal by 1.0 eV.", "r²SCAN+rVV10": 4.47, "HSE06-D3(BJ)": 4.39, "rev-vdW-DF2": 3.89, "RPBE": 3.21, "ωB97M-V": 4.24}, {"member": "NiF₂(110)", "note": "[Ni with 2 H] → [vacancy] + NiH₂. With 2 H, 1 H lies under the surface, and no way there was calculated. So that state's energy isn't that of binding on top. In r²SCAN+rVV10 another spin of NiH₂ lies within 0.3 eV, which the other methods didn't calculate and may prefer. In r²SCAN+rVV10 the vacancy can heal by 0.9 eV. HSE06-D3(BJ) and rev-vdW-DF2 are less sure here.", "r²SCAN+rVV10": 4.96, "HSE06-D3(BJ)": 4.61, "rev-vdW-DF2": 4.53, "RPBE": 3.44, "ωB97M-V": 4.68}, {"member": "SnF₄(001)", "note": "[Sn with 2 H] → [vacancy] + SnH₂F₂. With 2 H, 1 H lies under the surface, and no way there was calculated. So that state's energy isn't that of binding on top. By a learned potential, the surface with 2 H on its Sn atom and 2 F fewer is metastable by about 0.7 eV.", "r²SCAN+rVV10": 4.35, "HSE06-D3(BJ)": 4.07, "rev-vdW-DF2": 3.28, "RPBE": 1.66, "ωB97M-V": 4.19}, {"member": "SrF₂(111)", "note": "[Sr with 2 H] → [vacancy] + SrH₂.", "r²SCAN+rVV10": 6.41, "HSE06-D3(BJ)": 6.35, "rev-vdW-DF2": 5.91, "RPBE": 4.87, "ωB97M-V": 6.46}, {"member": "YF₃(010)", "note": "[Y with 2 H] → [vacancy] + YH₂F. With 2 H, a form with a ligand on a neighbouring atom may lie lower. With 2 H, 2 H lie under the surface, and no way there was calculated. So that state's energy isn't that of binding on top.", "r²SCAN+rVV10": 6.5, "HSE06-D3(BJ)": 6.2, "rev-vdW-DF2": 5.82, "RPBE": 4.16, "ωB97M-V": 6.55}, {"member": "ZnF₂(110)", "note": "[Zn with 2 H] → [vacancy] + ZnH₂. With 2 H, 1 H lies under the surface, and no way there was calculated. So that state's energy isn't that of binding on top. By a learned potential, the surface with 2 H on its Zn atom and 2 F fewer is metastable by about 2.4 eV. In r²SCAN+rVV10 the vacancy can heal by 0.7 eV.", "r²SCAN+rVV10": 2.18, "HSE06-D3(BJ)": 1.98, "rev-vdW-DF2": 1.68, "RPBE": 0.81, "ωB97M-V": 1.97}, {"member": "amorphous AlF₃", "note": "[Al with 2 H] → [vacancy] + AlH₂F. Its own record lists a doubt.", "r²SCAN+rVV10": 3.76, "HSE06-D3(BJ)": 3.41, "rev-vdW-DF2": 3.23, "RPBE": 2.18, "ωB97M-V": 3.57}, {"member": "amorphous AlOF", "note": "[Al with 2 H] → [vacancy] + AlH₂F. It starts from a rebuilt surface, 0.21 eV below the prepared one in r²SCAN+rVV10, in which the Al atom has 4 F and 2 O as neighbours. An O and an F have also traded sites about 5 Å from that atom, which gives 0.05 eV of that gain. Around the vacancy, 1 of the surface's own O has changed site. That state's energy includes this, on which the methods can differ much. In r²SCAN+rVV10 the vacancy can heal by 0.8 eV. Its own record lists a doubt.", "r²SCAN+rVV10": 4.81, "HSE06-D3(BJ)": 4.62, "rev-vdW-DF2": 4.0, "RPBE": 2.41, "ωB97M-V": 4.68}, {"member": "amorphous Al₂O₃ with 7.2 F per nm²", "note": "[Al with 2 H] → [vacancy] + AlH₂F. With 2 H, the Al atom has moved 2.7 Å from its site. By a learned potential, the surface with 2 H on its Al atom and 2 F fewer is metastable by about 0.3 eV. The whole face can rebuild to a lower form. Its own record lists a doubt.", "r²SCAN+rVV10": 2.87, "HSE06-D3(BJ)": 2.78, "rev-vdW-DF2": 2.45, "RPBE": 1.61, "ωB97M-V": 2.8}, {"member": "amorphous HfF₄", "note": "[Hf with 2 H] → [vacancy] + HfH₂F₂. With 2 H, a form with a ligand on a neighbouring atom may lie lower. With 2 H, 1 H lies under the surface, and no way there was calculated. So that state's energy isn't that of binding on top. Its own record lists a doubt.", "r²SCAN+rVV10": 3.23, "HSE06-D3(BJ)": 3.13, "rev-vdW-DF2": 2.69, "RPBE": 1.48, "ωB97M-V": 3.15}, {"member": "amorphous HfOF₂", "note": "[Hf with 2 H] → [vacancy] + HfH₂F₂. It starts from a rebuilt surface, 0.24 eV below the prepared one in r²SCAN+rVV10, in which the Hf atom has moved 2.1 Å and has 6 F and 1 O as neighbours. With 2 H, a form with a ligand on a neighbouring atom may lie lower. With 2 H, 1 H lies under the surface, and no way there was calculated. So that state's energy isn't that of binding on top. Its own record lists a doubt.", "r²SCAN+rVV10": 3.67, "HSE06-D3(BJ)": 3.32, "rev-vdW-DF2": 2.93, "ωB97M-V": 3.65}, {"member": "amorphous HfO₂ with 6.7 F per nm²", "note": "[Hf with 2 H] → [vacancy] + HfH₂F₂. It starts from a rebuilt surface, 0.21 eV below the prepared one in r²SCAN+rVV10, in which the Hf atom has 5 F and 1 O as neighbours. An O and an F beside that atom have traded sites. With 2 H, a form with a ligand on a neighbouring atom may lie lower. With 2 H, 1 H lies under the surface, and no way there was calculated. So that state's energy isn't that of binding on top. Around the vacancy, 1 of the surface's own O has changed site. That state's energy includes this, on which the methods can differ much. The whole face can rebuild to a lower form. Its own record lists a doubt.", "r²SCAN+rVV10": 4.62, "HSE06-D3(BJ)": 4.48, "rev-vdW-DF2": 3.85, "RPBE": 2.38, "ωB97M-V": 4.68}, {"member": "amorphous ZrF₄", "note": "[Zr with 2 H] → [vacancy] + ZrH₂F₂. With 2 H, a form with a ligand on a neighbouring atom may lie lower. With 2 H, 2 H lie under the surface, and no way there was calculated. So that state's energy isn't that of binding on top. Its own record lists a doubt.", "r²SCAN+rVV10": 3.52, "HSE06-D3(BJ)": 3.4, "rev-vdW-DF2": 3.0, "ωB97M-V": 3.36}, {"member": "fluorinated anatase TiO₂(101), with 10.3 F per nm²", "note": "[Ti with 2 H] → [vacancy] + TiH₂F₂. Around the vacancy, 1 of the surface's own O has changed site. That state's energy includes this, on which the methods can differ much. By a learned potential, the surface with 2 H on its Ti atom and 2 F fewer is metastable by about 2.7 eV.", "r²SCAN+rVV10": 4.23, "rev-vdW-DF2": 3.63, "RPBE": 2.12, "ωB97M-V": 4.09}, {"member": "fluorinated bixbyite In₂O₃(111), with 3.4 F per nm²", "note": "[In with 2 H] → [vacancy] + InH₂F. By a learned potential, the surface with 2 H on its In atom and 2 F fewer is metastable by about 2.6 eV.", "r²SCAN+rVV10": 3.89, "HSE06-D3(BJ)": 3.64, "rev-vdW-DF2": 3.12, "RPBE": 1.81, "ωB97M-V": 3.82}, {"member": "fluorinated bixbyite Y₂O₃(111), with 3.1 F per nm²", "note": "[Y with 2 H] → [vacancy] + YH₂F. With 2 H, a form with a ligand on a neighbouring atom may lie lower.", "r²SCAN+rVV10": 8.5, "HSE06-D3(BJ)": 8.38, "rev-vdW-DF2": 7.74, "RPBE": 6.12, "ωB97M-V": 8.74}, {"member": "fluorinated monoclinic HfO₂(-111), with 18.3 F per nm²", "note": "[Hf with 2 H] → [vacancy] + HfH₂F₂. It starts from a rebuilt surface, 1.19 eV below the prepared one in r²SCAN+rVV10, in which the Hf atom has already come out onto the surface, 6.3 Å from its site, and has 6 F as neighbours. An O and an F have also traded sites 8 Å from that atom, which gives 0.2 eV of that gain. With 2 H, a form with a ligand on a neighbouring atom may lie lower. With 2 H, 1 of the surface's own O has changed site. That state's energy includes this, on which the methods can differ much. With 2 H, the Hf atom has sunk back towards the slab, which undoes part of the rebuilding. The whole face can rebuild to a lower form. Its own record lists a doubt.", "r²SCAN+rVV10": 3.19, "HSE06-D3(BJ)": 2.87, "rev-vdW-DF2": 2.34, "RPBE": -0.03, "ωB97M-V": 2.97}, {"member": "fluorinated monoclinic ZrO₂(-111), with 18.0 F per nm²", "note": "[Zr with 2 H] → [vacancy] + ZrH₂F₂. It starts from a rebuilt surface, 0.85 eV below the prepared one in r²SCAN+rVV10, in which the Zr atom has already come out onto the surface, 6.4 Å from its site, and has 6 F as neighbours. An O and an F have also traded sites 8 Å from that atom, which gives 0.2 eV of that gain. With 2 H, a form with a ligand on a neighbouring atom may lie lower. With 2 H, 1 of the surface's own O has changed site. That state's energy includes this, on which the methods can differ much. With 2 H, the Zr atom has sunk back towards the slab, which undoes part of the rebuilding. The whole face can rebuild to a lower form. Its own record lists a doubt.", "r²SCAN+rVV10": 3.46, "HSE06-D3(BJ)": 3.32, "rev-vdW-DF2": 2.75, "RPBE": 0.36, "ωB97M-V": 3.31}, {"member": "fluorinated rutile SnO₂(110), with 9.3 F per nm²", "note": "[Sn with 2 H] → [vacancy] + SnH₂F₂. With 2 H, 1 of the surface's own O has changed site. That state's energy includes this, on which the methods can differ much. By a learned potential, the surface with 2 H on its Sn atom and 2 F fewer is metastable by about 3.4 eV. Its own record lists a doubt.", "r²SCAN+rVV10": 3.45, "HSE06-D3(BJ)": 3.43, "rev-vdW-DF2": 2.55, "RPBE": 0.83}, {"member": "fluorinated wurtzite ZnO(10-10), with 11.9 F per nm²", "note": "[Zn with 2 H] → [vacancy] + ZnH₂. With 2 H, 1 of the surface's own O has changed site. That state's energy includes this, on which the methods can differ much. With 2 H, the Zn atom has moved 4.4 Å from its site, and is already partly removed. Around the vacancy, 1 of the surface's own O has changed site. That state's energy includes this, on which the methods can differ much. By a learned potential, the surface with 2 H on its Zn atom and 2 F fewer is metastable by about 0.3 eV. The whole face can rebuild to a lower form.", "r²SCAN+rVV10": 2.02, "HSE06-D3(BJ)": 1.94, "rev-vdW-DF2": 1.62, "RPBE": 1.13, "ωB97M-V": 1.84}, {"member": "fluorinated α-Al₂O₃(0001), with 10.2 F per nm²", "note": "[Al with 2 H] → [vacancy] + AlH₂F. It starts from a rebuilt surface, 0.97 eV below the prepared one in r²SCAN+rVV10, in which the Al atom has moved 5.5 Å and has 3 F and 3 O as neighbours. With 2 H, a ligand is mainly bonded to a neighbouring Al atom. By a learned potential, the surface with 2 H on its Al atom and 2 F fewer is metastable by about 0.6 eV. Its own record lists a doubt.", "r²SCAN+rVV10": 3.43, "HSE06-D3(BJ)": 3.36, "rev-vdW-DF2": 3.01, "RPBE": 2.21, "ωB97M-V": 3.22}, {"member": "fluorinated α-Al₂O₃(0001), with 15.3 F per nm²", "note": "[Al with 2 H] → [vacancy] + AlH₂F. Its own record lists a doubt.", "r²SCAN+rVV10": 3.91, "HSE06-D3(BJ)": 3.86, "rev-vdW-DF2": 3.3, "RPBE": 2.15, "ωB97M-V": 3.7}, {"member": "fluorinated β-Ga₂O₃(010), with 11.6 F per nm²", "note": "[Ga with 2 H] → [vacancy] + GaH₂F. With 2 H, 2 of the surface's own F have gone to new sites, and that state's energy includes this, on which the methods can differ much. By a learned potential, the surface with 2 H on its Ga atom and 2 F fewer is metastable by about 1.3 eV. In r²SCAN+rVV10 the vacancy can heal by 1.2 eV. The whole face can rebuild to a lower form.", "r²SCAN+rVV10": 3.53, "HSE06-D3(BJ)": 3.29, "rev-vdW-DF2": 2.96, "RPBE": 1.77}, {"member": "α-AlF₃(01-12) at its fivefold site", "note": "[Al with 2 H] → [vacancy] + AlH₂F. With 2 H, a form with a ligand on a neighbouring atom may lie lower. With 2 H, 1 H lies under the surface, and no way there was calculated. So that state's energy isn't that of binding on top. In r²SCAN+rVV10 the vacancy can heal by 0.7 eV.", "r²SCAN+rVV10": 4.42, "HSE06-D3(BJ)": 4.18, "rev-vdW-DF2": 3.76, "RPBE": 2.61, "ωB97M-V": 4.19}, {"member": "α-AlF₃(01-12) at its sixfold site", "note": "[Al with 2 H] → [vacancy] + AlH₂F. With 2 H, a form with a ligand on a neighbouring atom may lie lower. In r²SCAN+rVV10 the vacancy can heal by 0.8 eV.", "r²SCAN+rVV10": 4.89, "HSE06-D3(BJ)": 4.57, "rev-vdW-DF2": 4.15, "RPBE": 2.9, "ωB97M-V": 4.67}, {"member": "α-AlF₃(01-12) with one added AlF₃ unit", "note": "[Al with 2 H] → [vacancy] + AlH₂F. By a learned potential, the surface with 2 H on its Al atom and 2 F fewer is metastable by about 0.2 eV.", "r²SCAN+rVV10": 2.89, "HSE06-D3(BJ)": 2.68, "rev-vdW-DF2": 2.4, "RPBE": 1.55, "ωB97M-V": 2.71}, {"member": "α-AlF₃(11-20)", "note": "[Al with 2 H] → [vacancy] + AlH₂F. In r²SCAN+rVV10 the vacancy can heal by 0.9 eV.", "r²SCAN+rVV10": 3.59, "HSE06-D3(BJ)": 3.35, "rev-vdW-DF2": 3.02, "RPBE": 1.95, "ωB97M-V": 3.37}, {"member": "β-PbF₂(111)", "note": "[Pb with 2 H] → [vacancy] + PbH₂. With 2 H, 1 H lies under the surface, and no way there was calculated. So that state's energy isn't that of binding on top. With 2 H, 2 of the surface's own F have gone to new sites, and that state's energy includes this, on which the methods can differ much. By a learned potential, the surface with 2 H on its Pb atom and 2 F fewer is metastable by about 1.4 eV. With a first anionic ligand this site rebuilds locally, which in three cases gained only 0.1 to 0.2 eV in r²SCAN+rVV10. The other methods probably differ mostly over that, and not over the exchange. The vacancy rebuilds likewise. The whole face can rebuild to a lower form. Its own record lists a doubt.", "r²SCAN+rVV10": 1.77, "HSE06-D3(BJ)": 1.97, "rev-vdW-DF2": 1.88, "RPBE": 1.26, "ωB97M-V": 1.62}, {"member": "β-ZrF₄(-111)", "note": "[Zr with 2 H] → [vacancy] + ZrH₂F₂. With 2 H, a form with a ligand on a neighbouring atom may lie lower. With 2 H, 1 H lies under the surface, and no way there was calculated. So that state's energy isn't that of binding on top. With 2 H, the Zr atom has moved 3.1 Å from its site.", "r²SCAN+rVV10": 3.17, "HSE06-D3(BJ)": 3.01, "rev-vdW-DF2": 2.66, "RPBE": 1.36, "ωB97M-V": 2.92}, {"member": "β-ZrF₄(100)", "note": "[Zr with 2 H] → [vacancy] + ZrH₂F₂. With 2 H, a form with a ligand on a neighbouring atom may lie lower. With 2 H, 1 H lies under the surface, and no way there was calculated. So that state's energy isn't that of binding on top.", "r²SCAN+rVV10": 3.52, "HSE06-D3(BJ)": 3.29, "rev-vdW-DF2": 2.8, "RPBE": 1.1, "ωB97M-V": 3.5}, {"member": "β-ZrF₄(100) with one added ZrF₄ unit", "note": "[Zr with 2 H] → [vacancy] + ZrH₂F₂. It starts from a rebuilt surface, 0.06 eV below the prepared one in r²SCAN+rVV10, in which the Zr atom has 6 F as neighbours. HSE06-D3(BJ), rev-vdW-DF2 and above all RPBE put the prepared surface below the rebuilt one, which shifts their values wherever only one side is rebuilt. With 2 H, a form with a ligand on a neighbouring atom may lie lower. With 2 H, the Zr atom has moved 2.8 Å from its place in the rebuilt surface.", "r²SCAN+rVV10": 2.66, "HSE06-D3(BJ)": 2.37, "rev-vdW-DF2": 2.07, "RPBE": 0.55, "ωB97M-V": 2.48}]}, {"quantity": "the energy of the whole removal from this site, in eV", "methods_and_checks": ["A model of a step in thermal atomic layer etching. Materials and reagents are varied systematically, so this pair needn't be a known or workable etch. Each value is the energy of its equation's right side less the left, so a large positive one is a very unfavourable step. What isn't in square brackets is a gas. Each gas is the one written molecule, though some would condense or form dimers, as those of Al and Ga do strongly. Plane-wave PAW DFT, with no zero-point terms. Learned potentials proposed the structures, r²SCAN+rVV10 converged them, and any other method is a single point on those. RPBE has no dispersion term, so can put a state that dispersion binds, as it does a large adsorbed molecule, far too high. This sort missed our check against the temperatures at which chlorosilanes and TiCl₄ begin to etch fluoride powders, which tests only an order. Over 17 cases, the energy of an atom's whole removal from one flat face in r²SCAN+rVV10 put 28 of 38 like pairs (74%) in the measured order, where the mark was 75% and chance gives 50%. Those cases rest on seven slabs, and no other ligand or sort of surface was tested. With two or more ligands on the atom, one search alone can miss a far lower form. "], "members": [{"member": "BaF₂(111)", "note": "[surface] + 2 H₂ → [vacancy] + BaH₂ + 2 HF.", "r²SCAN+rVV10": 10.86, "HSE06-D3(BJ)": 10.4, "rev-vdW-DF2": 10.33, "RPBE": 8.95, "ωB97M-V": 10.84}, {"member": "CaF₂(111)", "note": "[surface] + 2 H₂ → [vacancy] + CaH₂ + 2 HF.", "r²SCAN+rVV10": 11.24, "HSE06-D3(BJ)": 10.77, "rev-vdW-DF2": 10.55, "RPBE": 9.21, "ωB97M-V": 10.99}, {"member": "CdF₂(111)", "note": "[surface] + 2 H₂ → [vacancy] + CdH₂ + 2 HF.", "r²SCAN+rVV10": 5.25, "HSE06-D3(BJ)": 4.36, "rev-vdW-DF2": 4.21, "RPBE": 2.79, "ωB97M-V": 5.0}, {"member": "GaF₃(01-12) at its fivefold site", "note": "[surface] + 2 H₂ → [vacancy] + GaH₂F + 2 HF. In r²SCAN+rVV10 the vacancy can heal by 1.1 eV.", "r²SCAN+rVV10": 5.81, "HSE06-D3(BJ)": 5.0, "rev-vdW-DF2": 4.68, "RPBE": 3.12, "ωB97M-V": 5.4}, {"member": "HfF₄(-111)", "note": "[surface] + 2 H₂ → [vacancy] + HfH₂F₂ + 2 HF. This slab ends otherwise than ZrF₄'s of the same face, with two terminal F on the site for one, so their difference isn't the element's.", "r²SCAN+rVV10": 7.47, "HSE06-D3(BJ)": 6.9, "rev-vdW-DF2": 6.73, "RPBE": 5.33, "ωB97M-V": 7.14}, {"member": "HfF₄(100)", "note": "[surface] + 2 H₂ → [vacancy] + HfH₂F₂ + 2 HF.", "r²SCAN+rVV10": 8.15, "HSE06-D3(BJ)": 7.33, "rev-vdW-DF2": 7.07, "RPBE": 4.97, "ωB97M-V": 7.88}, {"member": "HfF₄(100) with one added HfF₄ unit", "note": "[surface] + 2 H₂ → [vacancy] + HfH₂F₂ + 2 HF. It starts from a rebuilt surface, 0.09 eV below the prepared one in r²SCAN+rVV10, in which the Hf atom has 6 F as neighbours. HSE06-D3(BJ), rev-vdW-DF2 and above all RPBE put the prepared surface below the rebuilt one, which shifts their values wherever only one side is rebuilt.", "r²SCAN+rVV10": 6.72, "HSE06-D3(BJ)": 5.71, "rev-vdW-DF2": 5.64, "ωB97M-V": 6.46}, {"member": "InF₃(01-12)", "note": "[surface] + 2 H₂ → [vacancy] + InH₂F + 2 HF.", "r²SCAN+rVV10": 5.43, "HSE06-D3(BJ)": 4.64, "rev-vdW-DF2": 4.35, "RPBE": 2.95, "ωB97M-V": 5.03}, {"member": "LaF₃(0001)", "note": "[surface] + 2 H₂ → [vacancy] + LaH₂F + 2 HF.", "r²SCAN+rVV10": 11.37, "HSE06-D3(BJ)": 10.58, "rev-vdW-DF2": 10.37, "RPBE": 7.9, "ωB97M-V": 11.36}, {"member": "MgF₂(110)", "note": "[surface] + 2 H₂ → [vacancy] + MgH₂ + 2 HF. In r²SCAN+rVV10 the vacancy can heal by 1.0 eV.", "r²SCAN+rVV10": 9.69, "HSE06-D3(BJ)": 9.11, "rev-vdW-DF2": 8.79, "RPBE": 7.62, "ωB97M-V": 9.22}, {"member": "NiF₂(110)", "note": "[surface] + 2 H₂ → [vacancy] + NiH₂ + 2 HF. In r²SCAN+rVV10 another spin of NiH₂ lies within 0.3 eV, which the other methods didn't calculate and may prefer. In r²SCAN+rVV10 the vacancy can heal by 0.9 eV. HSE06-D3(BJ) and rev-vdW-DF2 are less sure here.", "r²SCAN+rVV10": 7.45, "HSE06-D3(BJ)": 6.72, "rev-vdW-DF2": 5.88, "RPBE": 4.37, "ωB97M-V": 7.22}, {"member": "SnF₄(001)", "note": "[surface] + 2 H₂ → [vacancy] + SnH₂F₂ + 2 HF.", "r²SCAN+rVV10": 5.12, "HSE06-D3(BJ)": 4.21, "rev-vdW-DF2": 3.72, "RPBE": 1.83, "ωB97M-V": 4.6}, {"member": "SrF₂(111)", "note": "[surface] + 2 H₂ → [vacancy] + SrH₂ + 2 HF.", "r²SCAN+rVV10": 11.46, "HSE06-D3(BJ)": 10.97, "rev-vdW-DF2": 10.81, "RPBE": 9.48, "ωB97M-V": 11.25}, {"member": "YF₃(010)", "note": "[surface] + 2 H₂ → [vacancy] + YH₂F + 2 HF.", "r²SCAN+rVV10": 11.45, "HSE06-D3(BJ)": 10.53, "rev-vdW-DF2": 10.43, "RPBE": 8.16, "ωB97M-V": 11.32}, {"member": "ZnF₂(110)", "note": "[surface] + 2 H₂ → [vacancy] + ZnH₂ + 2 HF. In r²SCAN+rVV10 the vacancy can heal by 0.7 eV.", "r²SCAN+rVV10": 5.07, "rev-vdW-DF2": 4.08, "RPBE": 2.7, "ωB97M-V": 4.71}, {"member": "amorphous AlF₃", "note": "[surface] + 2 H₂ → [vacancy] + AlH₂F + 2 HF. Its own record lists a doubt.", "r²SCAN+rVV10": 7.86, "HSE06-D3(BJ)": 7.04, "rev-vdW-DF2": 6.97, "RPBE": 5.52, "ωB97M-V": 7.46}, {"member": "amorphous AlOF", "note": "[surface] + 2 H₂ → [vacancy] + AlH₂F + 2 HF. It starts from a rebuilt surface, 0.21 eV below the prepared one in r²SCAN+rVV10, in which the Al atom has 4 F and 2 O as neighbours. An O and an F have also traded sites about 5 Å from that atom, which gives 0.05 eV of that gain. Around the vacancy, 1 of the surface's own O has changed site. That state's energy includes this, on which the methods can differ much. In r²SCAN+rVV10 the vacancy can heal by 0.8 eV. Its own record lists a doubt.", "r²SCAN+rVV10": 9.03, "HSE06-D3(BJ)": 8.35, "rev-vdW-DF2": 7.87, "RPBE": 5.88, "ωB97M-V": 8.67}, {"member": "amorphous Al₂O₃ with 7.2 F per nm²", "note": "[surface] + 2 H₂ → [vacancy] + AlH₂F + 2 HF. The whole face can rebuild to a lower form. Its own record lists a doubt.", "r²SCAN+rVV10": 6.79, "HSE06-D3(BJ)": 6.32, "rev-vdW-DF2": 6.05, "RPBE": 4.84, "ωB97M-V": 6.42}, {"member": "amorphous HfF₄", "note": "[surface] + 2 H₂ → [vacancy] + HfH₂F₂ + 2 HF. Its own record lists a doubt.", "r²SCAN+rVV10": 7.5, "HSE06-D3(BJ)": 6.83, "rev-vdW-DF2": 6.6, "RPBE": 4.88, "ωB97M-V": 7.25}, {"member": "amorphous HfOF₂", "note": "[surface] + 2 H₂ → [vacancy] + HfH₂F₂ + 2 HF. It starts from a rebuilt surface, 0.24 eV below the prepared one in r²SCAN+rVV10, in which the Hf atom has moved 2.1 Å and has 6 F and 1 O as neighbours. Its own record lists a doubt.", "r²SCAN+rVV10": 7.7, "HSE06-D3(BJ)": 6.75, "rev-vdW-DF2": 6.63, "ωB97M-V": 7.48}, {"member": "amorphous HfO₂ with 6.7 F per nm²", "note": "[surface] + 2 H₂ → [vacancy] + HfH₂F₂ + 2 HF. It starts from a rebuilt surface, 0.21 eV below the prepared one in r²SCAN+rVV10, in which the Hf atom has 5 F and 1 O as neighbours. An O and an F beside that atom have traded sites. Around the vacancy, 1 of the surface's own O has changed site. That state's energy includes this, on which the methods can differ much. The whole face can rebuild to a lower form. Its own record lists a doubt.", "r²SCAN+rVV10": 9.03, "HSE06-D3(BJ)": 8.37, "rev-vdW-DF2": 8.01, "RPBE": 6.13, "ωB97M-V": 8.86}, {"member": "amorphous ZrF₄", "note": "[surface] + 2 H₂ → [vacancy] + ZrH₂F₂ + 2 HF. Its own record lists a doubt.", "r²SCAN+rVV10": 7.6, "HSE06-D3(BJ)": 6.99, "rev-vdW-DF2": 6.94, "ωB97M-V": 7.34}, {"member": "fluorinated anatase TiO₂(101), with 10.3 F per nm²", "note": "[surface] + 2 H₂ → [vacancy] + TiH₂F₂ + 2 HF. Around the vacancy, 1 of the surface's own O has changed site. That state's energy includes this, on which the methods can differ much.", "r²SCAN+rVV10": 7.85, "HSE06-D3(BJ)": 7.4, "rev-vdW-DF2": 7.03, "RPBE": 5.16, "ωB97M-V": 7.35}, {"member": "fluorinated bixbyite In₂O₃(111), with 3.4 F per nm²", "note": "[surface] + 2 H₂ → [vacancy] + InH₂F + 2 HF.", "r²SCAN+rVV10": 7.23, "HSE06-D3(BJ)": 6.4, "rev-vdW-DF2": 6.04, "RPBE": 4.34, "ωB97M-V": 7.03}, {"member": "fluorinated bixbyite Y₂O₃(111), with 3.1 F per nm²", "note": "[surface] + 2 H₂ → [vacancy] + YH₂F + 2 HF.", "r²SCAN+rVV10": 13.46, "HSE06-D3(BJ)": 12.87, "rev-vdW-DF2": 12.49, "RPBE": 10.49, "ωB97M-V": 13.5}, {"member": "fluorinated monoclinic HfO₂(-111), with 18.3 F per nm²", "note": "[surface] + 2 H₂ → [vacancy] + HfH₂F₂ + 2 HF. It starts from a rebuilt surface, 1.19 eV below the prepared one in r²SCAN+rVV10, in which the Hf atom has already come out onto the surface, 6.3 Å from its site, and has 6 F as neighbours. An O and an F have also traded sites 8 Å from that atom, which gives 0.2 eV of that gain. The whole face can rebuild to a lower form. Its own record lists a doubt.", "r²SCAN+rVV10": 7.28, "HSE06-D3(BJ)": 6.69, "rev-vdW-DF2": 6.57, "RPBE": 5.19, "ωB97M-V": 7.06}, {"member": "fluorinated monoclinic ZrO₂(-111), with 18.0 F per nm²", "note": "[surface] + 2 H₂ → [vacancy] + ZrH₂F₂ + 2 HF. It starts from a rebuilt surface, 0.85 eV below the prepared one in r²SCAN+rVV10, in which the Zr atom has already come out onto the surface, 6.4 Å from its site, and has 6 F as neighbours. An O and an F have also traded sites 8 Å from that atom, which gives 0.2 eV of that gain. The whole face can rebuild to a lower form. Its own record lists a doubt.", "r²SCAN+rVV10": 7.29, "HSE06-D3(BJ)": 6.72, "rev-vdW-DF2": 6.65, "RPBE": 5.24, "ωB97M-V": 7.07}, {"member": "fluorinated rutile SnO₂(110), with 9.3 F per nm²", "note": "[surface] + 2 H₂ → [vacancy] + SnH₂F₂ + 2 HF. Its own record lists a doubt.", "r²SCAN+rVV10": 6.51, "HSE06-D3(BJ)": 5.91, "rev-vdW-DF2": 5.13, "RPBE": 3.03, "ωB97M-V": 6.29}, {"member": "fluorinated wurtzite ZnO(10-10), with 11.9 F per nm²", "note": "[surface] + 2 H₂ → [vacancy] + ZnH₂ + 2 HF. Around the vacancy, 1 of the surface's own O has changed site. That state's energy includes this, on which the methods can differ much. The whole face can rebuild to a lower form.", "r²SCAN+rVV10": 3.81, "rev-vdW-DF2": 3.2, "RPBE": 2.28, "ωB97M-V": 3.53}, {"member": "fluorinated α-Al₂O₃(0001), with 10.2 F per nm²", "note": "[surface] + 2 H₂ → [vacancy] + AlH₂F + 2 HF. It starts from a rebuilt surface, 0.97 eV below the prepared one in r²SCAN+rVV10, in which the Al atom has moved 5.5 Å and has 3 F and 3 O as neighbours. Its own record lists a doubt.", "r²SCAN+rVV10": 7.92, "HSE06-D3(BJ)": 7.4, "rev-vdW-DF2": 7.17, "RPBE": 5.95, "ωB97M-V": 7.56}, {"member": "fluorinated α-Al₂O₃(0001), with 15.3 F per nm²", "note": "[surface] + 2 H₂ → [vacancy] + AlH₂F + 2 HF. Its own record lists a doubt.", "r²SCAN+rVV10": 8.32, "HSE06-D3(BJ)": 7.71, "rev-vdW-DF2": 7.29, "RPBE": 5.54, "ωB97M-V": 7.93}, {"member": "fluorinated β-Ga₂O₃(010), with 11.6 F per nm²", "note": "[surface] + 2 H₂ → [vacancy] + GaH₂F + 2 HF. In r²SCAN+rVV10 the vacancy can heal by 1.2 eV. The whole face can rebuild to a lower form.", "r²SCAN+rVV10": 6.02, "HSE06-D3(BJ)": 5.12, "rev-vdW-DF2": 4.93, "RPBE": 3.05, "ωB97M-V": 5.75}, {"member": "α-AlF₃(01-12) at its fivefold site", "note": "[surface] + 2 H₂ → [vacancy] + AlH₂F + 2 HF. In r²SCAN+rVV10 the vacancy can heal by 0.7 eV.", "r²SCAN+rVV10": 9.16, "HSE06-D3(BJ)": 8.34, "rev-vdW-DF2": 8.04, "RPBE": 6.32, "ωB97M-V": 8.72}, {"member": "α-AlF₃(01-12) at its sixfold site", "note": "[surface] + 2 H₂ → [vacancy] + AlH₂F + 2 HF. In r²SCAN+rVV10 the vacancy can heal by 0.8 eV.", "r²SCAN+rVV10": 9.23, "HSE06-D3(BJ)": 8.41, "rev-vdW-DF2": 8.1, "RPBE": 6.41, "ωB97M-V": 8.78}, {"member": "α-AlF₃(01-12) with one added AlF₃ unit", "note": "[surface] + 2 H₂ → [vacancy] + AlH₂F + 2 HF.", "r²SCAN+rVV10": 6.98, "HSE06-D3(BJ)": 6.3, "rev-vdW-DF2": 6.14, "RPBE": 4.9, "ωB97M-V": 6.58}, {"member": "α-AlF₃(11-20)", "note": "[surface] + 2 H₂ → [vacancy] + AlH₂F + 2 HF. In r²SCAN+rVV10 the vacancy can heal by 0.9 eV.", "r²SCAN+rVV10": 7.75, "HSE06-D3(BJ)": 7.02, "rev-vdW-DF2": 6.81, "RPBE": 5.32, "ωB97M-V": 7.32}, {"member": "β-PbF₂(111)", "note": "[surface] + 2 H₂ → [vacancy] + PbH₂ + 2 HF. With a first anionic ligand this site rebuilds locally, which in three cases gained only 0.1 to 0.2 eV in r²SCAN+rVV10. The other methods probably differ mostly over that, and not over the exchange. The vacancy rebuilds likewise. The whole face can rebuild to a lower form. Its own record lists a doubt.", "r²SCAN+rVV10": 5.03, "HSE06-D3(BJ)": 4.98, "rev-vdW-DF2": 5.53, "RPBE": 5.03, "ωB97M-V": 4.8}, {"member": "β-ZrF₄(-111)", "note": "[surface] + 2 H₂ → [vacancy] + ZrH₂F₂ + 2 HF.", "r²SCAN+rVV10": 7.37, "HSE06-D3(BJ)": 6.67, "rev-vdW-DF2": 6.57, "RPBE": 4.87, "ωB97M-V": 7.1}, {"member": "β-ZrF₄(100)", "note": "[surface] + 2 H₂ → [vacancy] + ZrH₂F₂ + 2 HF.", "r²SCAN+rVV10": 8.08, "HSE06-D3(BJ)": 7.35, "rev-vdW-DF2": 7.11, "RPBE": 5.0, "ωB97M-V": 7.85}, {"member": "β-ZrF₄(100) with one added ZrF₄ unit", "note": "[surface] + 2 H₂ → [vacancy] + ZrH₂F₂ + 2 HF. It starts from a rebuilt surface, 0.06 eV below the prepared one in r²SCAN+rVV10, in which the Zr atom has 6 F as neighbours. HSE06-D3(BJ), rev-vdW-DF2 and above all RPBE put the prepared surface below the rebuilt one, which shifts their values wherever only one side is rebuilt.", "r²SCAN+rVV10": 6.73, "HSE06-D3(BJ)": 5.79, "rev-vdW-DF2": 5.76, "ωB97M-V": 6.48}]}, {"quantity": "the energy of the whole removal from the bulk crystal, in eV", "methods_and_checks": ["A model of a step in thermal atomic layer etching. Materials and reagents are varied systematically, so this pair needn't be a known or workable etch. Each value is the energy of its equation's right side less the left, so a large positive one is a very unfavourable step. What isn't in square brackets is a gas. Each gas is the one written molecule, though some would condense or form dimers, as those of Al and Ga do strongly. Plane-wave PAW DFT, with no zero-point terms. Learned potentials proposed the structures, r²SCAN+rVV10 converged them, and any other method is a single point on those. RPBE has no dispersion term, so can put a state that dispersion binds, as it does a large adsorbed molecule, far too high. This sort missed our check against the temperatures at which chlorosilanes and TiCl₄ begin to etch fluoride powders, which tests only an order. Over 17 cases, the energy of an atom's whole removal from one flat face in r²SCAN+rVV10 put 28 of 38 like pairs (74%) in the measured order, where the mark was 75% and chance gives 50%. Those cases rest on seven slabs, and no other ligand or sort of surface was tested. With two or more ligands on the atom, one search alone can miss a far lower form. "], "members": [{"member": "BaF₂(111)", "note": "[Ba's share of the crystal] + 2 H₂ → BaH₂ + 2 HF. It doesn't depend on the face.", "r²SCAN+rVV10": 8.91, "HSE06-D3(BJ)": 8.55, "rev-vdW-DF2": 8.52, "RPBE": 7.44, "ωB97M-V": 8.8}, {"member": "CaF₂(111)", "note": "[Ca's share of the crystal] + 2 H₂ → CaH₂ + 2 HF. It doesn't depend on the face.", "r²SCAN+rVV10": 9.3, "HSE06-D3(BJ)": 8.88, "rev-vdW-DF2": 8.76, "RPBE": 7.65, "ωB97M-V": 8.93}, {"member": "CdF₂(111)", "note": "[Cd's share of the crystal] + 2 H₂ → CdH₂ + 2 HF. It doesn't depend on the face.", "r²SCAN+rVV10": 3.78, "HSE06-D3(BJ)": 3.09, "rev-vdW-DF2": 2.96, "RPBE": 1.88}, {"member": "GaF₃(01-12) at its fivefold site", "note": "[Ga's share of the crystal] + 2 H₂ → GaH₂F + 2 HF. It doesn't depend on the face.", "r²SCAN+rVV10": 3.98, "HSE06-D3(BJ)": 3.3, "rev-vdW-DF2": 3.16, "RPBE": 1.98, "ωB97M-V": 3.6}, {"member": "HfF₄(-111)", "note": "[Hf's share of the crystal] + 2 H₂ → HfH₂F₂ + 2 HF. It doesn't depend on the face.", "r²SCAN+rVV10": 7.23, "HSE06-D3(BJ)": 6.48, "rev-vdW-DF2": 6.35, "RPBE": 4.65, "ωB97M-V": 6.97}, {"member": "HfF₄(100)", "note": "[Hf's share of the crystal] + 2 H₂ → HfH₂F₂ + 2 HF. It doesn't depend on the face.", "r²SCAN+rVV10": 7.23, "HSE06-D3(BJ)": 6.48, "rev-vdW-DF2": 6.35, "RPBE": 4.65, "ωB97M-V": 6.97}, {"member": "HfF₄(100) with one added HfF₄ unit", "note": "[Hf's share of the crystal] + 2 H₂ → HfH₂F₂ + 2 HF. It doesn't depend on the face.", "r²SCAN+rVV10": 7.23, "HSE06-D3(BJ)": 6.48, "rev-vdW-DF2": 6.35, "RPBE": 4.65, "ωB97M-V": 6.97}, {"member": "InF₃(01-12)", "note": "[In's share of the crystal] + 2 H₂ → InH₂F + 2 HF. It doesn't depend on the face.", "r²SCAN+rVV10": 4.24, "HSE06-D3(BJ)": 3.56, "rev-vdW-DF2": 3.44, "RPBE": 2.41, "ωB97M-V": 3.86}, {"member": "LaF₃(0001)", "note": "[La's share of the crystal] + 2 H₂ → LaH₂F + 2 HF. It doesn't depend on the face.", "r²SCAN+rVV10": 9.64, "HSE06-D3(BJ)": 9.11, "rev-vdW-DF2": 8.97, "RPBE": 7.24, "ωB97M-V": 9.59}, {"member": "MgF₂(110)", "note": "[Mg's share of the crystal] + 2 H₂ → MgH₂ + 2 HF. It doesn't depend on the face.", "r²SCAN+rVV10": 7.86, "HSE06-D3(BJ)": 7.39, "rev-vdW-DF2": 7.18, "RPBE": 6.28, "ωB97M-V": 7.44}, {"member": "NiF₂(110)", "note": "[Ni's share of the crystal] + 2 H₂ → NiH₂ + 2 HF. In r²SCAN+rVV10 another spin of NiH₂ lies within 0.3 eV, which the other methods didn't calculate and may prefer. It doesn't depend on the face.", "r²SCAN+rVV10": 5.49, "HSE06-D3(BJ)": 4.9, "rev-vdW-DF2": 4.36, "RPBE": 3.28, "ωB97M-V": 5.23}, {"member": "SnF₄(001)", "note": "[Sn's share of the crystal] + 2 H₂ → SnH₂F₂ + 2 HF. It doesn't depend on the face.", "r²SCAN+rVV10": 2.69, "HSE06-D3(BJ)": 1.91, "rev-vdW-DF2": 1.91, "RPBE": 0.65, "ωB97M-V": 2.26}, {"member": "SrF₂(111)", "note": "[Sr's share of the crystal] + 2 H₂ → SrH₂ + 2 HF. It doesn't depend on the face.", "r²SCAN+rVV10": 9.3, "HSE06-D3(BJ)": 8.9, "rev-vdW-DF2": 8.79, "RPBE": 7.72, "ωB97M-V": 9.01}, {"member": "YF₃(010)", "note": "[Y's share of the crystal] + 2 H₂ → YH₂F + 2 HF. It doesn't depend on the face.", "r²SCAN+rVV10": 9.7, "HSE06-D3(BJ)": 9.06, "rev-vdW-DF2": 8.95, "RPBE": 7.27, "ωB97M-V": 9.48}, {"member": "ZnF₂(110)", "note": "[Zn's share of the crystal] + 2 H₂ → ZnH₂ + 2 HF. It doesn't depend on the face.", "r²SCAN+rVV10": 3.9, "HSE06-D3(BJ)": 3.37, "rev-vdW-DF2": 3.16, "RPBE": 2.15, "ωB97M-V": 3.58}, {"member": "α-AlF₃(01-12) at its fivefold site", "note": "[Al's share of the crystal] + 2 H₂ → AlH₂F + 2 HF. It doesn't depend on the face.", "r²SCAN+rVV10": 6.9, "HSE06-D3(BJ)": 6.25, "rev-vdW-DF2": 6.12, "RPBE": 4.9, "ωB97M-V": 6.51}, {"member": "α-AlF₃(01-12) at its sixfold site", "note": "[Al's share of the crystal] + 2 H₂ → AlH₂F + 2 HF. It doesn't depend on the face.", "r²SCAN+rVV10": 6.9, "HSE06-D3(BJ)": 6.25, "rev-vdW-DF2": 6.12, "RPBE": 4.9, "ωB97M-V": 6.51}, {"member": "α-AlF₃(01-12) with one added AlF₃ unit", "note": "[Al's share of the crystal] + 2 H₂ → AlH₂F + 2 HF. It doesn't depend on the face.", "r²SCAN+rVV10": 6.9, "HSE06-D3(BJ)": 6.25, "rev-vdW-DF2": 6.12, "RPBE": 4.9, "ωB97M-V": 6.51}, {"member": "α-AlF₃(11-20)", "note": "[Al's share of the crystal] + 2 H₂ → AlH₂F + 2 HF. It doesn't depend on the face.", "r²SCAN+rVV10": 6.9, "HSE06-D3(BJ)": 6.25, "rev-vdW-DF2": 6.12, "RPBE": 4.9, "ωB97M-V": 6.51}, {"member": "β-PbF₂(111)", "note": "[Pb's share of the crystal] + 2 H₂ → PbH₂ + 2 HF. It doesn't depend on the face. Its own record lists a doubt.", "r²SCAN+rVV10": 4.76, "HSE06-D3(BJ)": 4.23, "rev-vdW-DF2": 4.51, "RPBE": 3.49, "ωB97M-V": 4.43}, {"member": "β-ZrF₄(-111)", "note": "[Zr's share of the crystal] + 2 H₂ → ZrH₂F₂ + 2 HF. It doesn't depend on the face.", "r²SCAN+rVV10": 7.22, "HSE06-D3(BJ)": 6.54, "rev-vdW-DF2": 6.44, "RPBE": 4.72, "ωB97M-V": 6.98}, {"member": "β-ZrF₄(100)", "note": "[Zr's share of the crystal] + 2 H₂ → ZrH₂F₂ + 2 HF. It doesn't depend on the face.", "r²SCAN+rVV10": 7.22, "HSE06-D3(BJ)": 6.54, "rev-vdW-DF2": 6.44, "RPBE": 4.72, "ωB97M-V": 6.98}, {"member": "β-ZrF₄(100) with one added ZrF₄ unit", "note": "[Zr's share of the crystal] + 2 H₂ → ZrH₂F₂ + 2 HF. It doesn't depend on the face.", "r²SCAN+rVV10": 7.22, "HSE06-D3(BJ)": 6.54, "rev-vdW-DF2": 6.44, "RPBE": 4.72, "ωB97M-V": 6.98}]}, {"quantity": "the energy to take up the last ligand from another reagent, in eV", "methods_and_checks": ["A model of a step in thermal atomic layer etching. Materials and reagents are varied systematically, so this pair needn't be a known or workable etch. Each value is the energy of its equation's right side less the left, so a large positive one is a very unfavourable step. What isn't in square brackets is a gas. Each gas is the one written molecule, though some would condense or form dimers, as those of Al and Ga do strongly. Plane-wave PAW DFT, with no zero-point terms. Learned potentials proposed the structures, r²SCAN+rVV10 converged them, and any other method is a single point on those. RPBE has no dispersion term, so can put a state that dispersion binds, as it does a large adsorbed molecule, far too high. This sort missed our check against the temperatures at which chlorosilanes and TiCl₄ begin to etch fluoride powders, which tests only an order. Over 17 cases, the energy of an atom's whole removal from one flat face in r²SCAN+rVV10 put 28 of 38 like pairs (74%) in the measured order, where the mark was 75% and chance gives 50%. Those cases rest on seven slabs, and no other ligand or sort of surface was tested. With two or more ligands on the atom, one search alone can miss a far lower form. "], "members": [{"member": "BaF₂(111)", "note": "[Ba with 1 H] + SiH₄ → [Ba with 2 H] + SiH₃F. With 2 H, a form with a ligand on a neighbouring atom may lie lower.", "r²SCAN+rVV10": 1.37, "HSE06-D3(BJ)": 1.3, "rev-vdW-DF2": 1.36, "RPBE": 1.35, "ωB97M-V": 1.3}, {"member": "CaF₂(111)", "note": "[Ca with 1 H] + SiH₄ → [Ca with 2 H] + SiH₃F. With 2 H, a form with a ligand on a neighbouring atom may lie lower.", "r²SCAN+rVV10": 1.39, "HSE06-D3(BJ)": 1.33, "rev-vdW-DF2": 1.36, "RPBE": 1.33, "ωB97M-V": 1.32}, {"member": "CdF₂(111)", "note": "One of its states wasn't found as a sound minimum, though it may have one."}, {"member": "GaF₃(01-12) at its fivefold site", "note": "[Ga with 1 H] + SiH₄ → [Ga with 2 H] + SiH₃F. By a learned potential, the surface with 2 H on its Ga atom and 2 F fewer is metastable by about 2.9 eV.", "r²SCAN+rVV10": 0.25, "HSE06-D3(BJ)": 0.21, "rev-vdW-DF2": 0.09, "RPBE": 0.11, "ωB97M-V": 0.19}, {"member": "HfF₄(-111)", "note": "[Hf with 1 H] + SiH₄ → [Hf with 2 H] + SiH₃F. With 1 H, 1 H lies under the surface, and no way there was calculated. So that state's energy isn't that of binding on top. With 2 H, a form with a ligand on a neighbouring atom may lie lower. With 2 H, 1 H lies under the surface, and no way there was calculated. So that state's energy isn't that of binding on top. This slab ends otherwise than ZrF₄'s of the same face, with two terminal F on the site for one, so their difference isn't the element's.", "r²SCAN+rVV10": 1.01, "HSE06-D3(BJ)": 0.99, "rev-vdW-DF2": 0.99, "RPBE": 1.06, "ωB97M-V": 1.01}, {"member": "HfF₄(100)", "note": "[Hf with 1 H] + SiH₄ → [Hf with 2 H] + SiH₃F. With 2 H, a form with a ligand on a neighbouring atom may lie lower. With 2 H, 1 H lies under the surface, and no way there was calculated. So that state's energy isn't that of binding on top.", "r²SCAN+rVV10": 1.11, "HSE06-D3(BJ)": 0.98, "rev-vdW-DF2": 0.97, "RPBE": 0.81, "ωB97M-V": 1.07}, {"member": "HfF₄(100) with one added HfF₄ unit", "note": "[Hf with 1 H] + SiH₄ → [Hf with 2 H] + SiH₃F. It starts from a rebuilt surface, 0.09 eV below the prepared one in r²SCAN+rVV10, in which the Hf atom has 6 F as neighbours. HSE06-D3(BJ), rev-vdW-DF2 and above all RPBE put the prepared surface below the rebuilt one, which shifts their values wherever only one side is rebuilt. With 1 H, 1 H lies under the surface, and no way there was calculated. So that state's energy isn't that of binding on top. With 2 H, a form with a ligand on a neighbouring atom may lie lower. With 2 H, the Hf atom has moved 2.8 Å from its place in the rebuilt surface.", "r²SCAN+rVV10": 0.89, "HSE06-D3(BJ)": 0.69, "rev-vdW-DF2": 0.7, "RPBE": 0.33, "ωB97M-V": 0.88}, {"member": "InF₃(01-12)", "note": "[In with 1 H] + SiH₄ → [In with 2 H] + SiH₃F. With 1 H, 1 H lies under the surface, and no way there was calculated. So that state's energy isn't that of binding on top. With 2 H, a ligand is mainly bonded to a neighbouring In atom. By a learned potential, the surface with 2 H on its In atom and 2 F fewer is metastable by about 1.8 eV.", "r²SCAN+rVV10": -0.09, "HSE06-D3(BJ)": -0.19, "rev-vdW-DF2": -0.28, "RPBE": -0.21, "ωB97M-V": -0.18}, {"member": "LaF₃(0001)", "note": "[La with 1 H] + SiH₄ → [La with 2 H] + SiH₃F. With 1 H, 1 H lies under the surface, and no way there was calculated. So that state's energy isn't that of binding on top. With 2 H, a form with a ligand on a neighbouring atom may lie lower.", "r²SCAN+rVV10": 1.32, "HSE06-D3(BJ)": 1.23, "rev-vdW-DF2": 1.29, "RPBE": 1.22, "ωB97M-V": 1.28}, {"member": "MgF₂(110)", "note": "[Mg with 1 H] + SiH₄ → [Mg with 2 H] + SiH₃F. By a learned potential, the surface with 2 H on its Mg atom and 2 F fewer is metastable by about 0.3 eV.", "r²SCAN+rVV10": 1.47, "HSE06-D3(BJ)": 1.38, "rev-vdW-DF2": 1.38, "RPBE": 1.25, "ωB97M-V": 1.41}, {"member": "NiF₂(110)", "note": "[Ni with 1 H] + SiH₄ → [Ni with 2 H] + SiH₃F. With 1 H, 1 H lies under the surface, and no way there was calculated. So that state's energy isn't that of binding on top. With 2 H, 1 H lies under the surface, and no way there was calculated. So that state's energy isn't that of binding on top. HSE06-D3(BJ) and rev-vdW-DF2 are less sure here.", "r²SCAN+rVV10": 0.2, "HSE06-D3(BJ)": 0.11, "rev-vdW-DF2": -0.29, "RPBE": -0.48, "ωB97M-V": 0.23}, {"member": "SnF₄(001)", "note": "[Sn with 1 H] + SiH₄ → [Sn with 2 H] + SiH₃F. With 2 H, 1 H lies under the surface, and no way there was calculated. So that state's energy isn't that of binding on top. By a learned potential, the surface with 2 H on its Sn atom and 2 F fewer is metastable by about 0.7 eV.", "HSE06-D3(BJ)": -0.8, "rev-vdW-DF2": -0.74, "RPBE": -0.85, "ωB97M-V": -0.72}, {"member": "SrF₂(111)", "note": "[Sr with 1 H] + SiH₄ → [Sr with 2 H] + SiH₃F.", "r²SCAN+rVV10": 1.37, "HSE06-D3(BJ)": 1.32, "rev-vdW-DF2": 1.35, "RPBE": 1.34, "ωB97M-V": 1.3}, {"member": "YF₃(010)", "note": "[Y with 1 H] + SiH₄ → [Y with 2 H] + SiH₃F. With 2 H, a form with a ligand on a neighbouring atom may lie lower. With 2 H, 2 H lie under the surface, and no way there was calculated. So that state's energy isn't that of binding on top.", "r²SCAN+rVV10": 1.3, "HSE06-D3(BJ)": 1.07, "rev-vdW-DF2": 1.12, "RPBE": 0.84, "ωB97M-V": 1.26}, {"member": "ZnF₂(110)", "note": "[Zn with 1 H] + SiH₄ → [Zn with 2 H] + SiH₃F. With 1 H, 1 H lies under the surface, and no way there was calculated. So that state's energy isn't that of binding on top. With 2 H, 1 H lies under the surface, and no way there was calculated. So that state's energy isn't that of binding on top. By a learned potential, the surface with 2 H on its Zn atom and 2 F fewer is metastable by about 2.4 eV.", "r²SCAN+rVV10": 0.36, "HSE06-D3(BJ)": 0.25, "rev-vdW-DF2": 0.14, "RPBE": -0.04, "ωB97M-V": 0.31}, {"member": "amorphous AlF₃", "note": "[Al with 1 H] + SiH₄ → [Al with 2 H] + SiH₃F. Its own record lists a doubt.", "r²SCAN+rVV10": 1.13, "HSE06-D3(BJ)": 1.02, "rev-vdW-DF2": 0.98, "RPBE": 0.82, "ωB97M-V": 1.1}, {"member": "amorphous AlOF", "note": "[Al with 1 H] + SiH₄ → [Al with 2 H] + SiH₃F. It starts from a rebuilt surface, 0.21 eV below the prepared one in r²SCAN+rVV10, in which the Al atom has 4 F and 2 O as neighbours. An O and an F have also traded sites about 5 Å from that atom, which gives 0.05 eV of that gain. Its own record lists a doubt.", "r²SCAN+rVV10": 1.1, "HSE06-D3(BJ)": 0.99, "rev-vdW-DF2": 0.98, "RPBE": 0.86, "ωB97M-V": 1.05}, {"member": "amorphous Al₂O₃ with 7.2 F per nm²", "note": "[Al with 1 H] + SiH₄ → [Al with 2 H] + SiH₃F. With 2 H, the Al atom has moved 2.7 Å from its site. By a learned potential, the surface with 2 H on its Al atom and 2 F fewer is metastable by about 0.3 eV. The whole face can rebuild to a lower form. Its own record lists a doubt.", "r²SCAN+rVV10": 0.95, "HSE06-D3(BJ)": 0.91, "rev-vdW-DF2": 0.81, "RPBE": 0.69, "ωB97M-V": 0.82}, {"member": "amorphous HfF₄", "note": "[Hf with 1 H] + SiH₄ → [Hf with 2 H] + SiH₃F. With 1 H, 1 H lies under the surface, and no way there was calculated. So that state's energy isn't that of binding on top. With 2 H, a form with a ligand on a neighbouring atom may lie lower. With 2 H, 1 H lies under the surface, and no way there was calculated. So that state's energy isn't that of binding on top. Its own record lists a doubt.", "r²SCAN+rVV10": 1.13, "HSE06-D3(BJ)": 1.01, "rev-vdW-DF2": 1.0, "RPBE": 0.89, "ωB97M-V": 1.09}, {"member": "amorphous HfOF₂", "note": "[Hf with 1 H] + SiH₄ → [Hf with 2 H] + SiH₃F. It starts from a rebuilt surface, 0.24 eV below the prepared one in r²SCAN+rVV10, in which the Hf atom has moved 2.1 Å and has 6 F and 1 O as neighbours. With 2 H, a form with a ligand on a neighbouring atom may lie lower. With 2 H, 1 H lies under the surface, and no way there was calculated. So that state's energy isn't that of binding on top. Its own record lists a doubt.", "r²SCAN+rVV10": 0.86, "HSE06-D3(BJ)": 0.74, "rev-vdW-DF2": 0.78, "ωB97M-V": 0.82}, {"member": "amorphous HfO₂ with 6.7 F per nm²", "note": "[Hf with 1 H] + SiH₄ → [Hf with 2 H] + SiH₃F. It starts from a rebuilt surface, 0.21 eV below the prepared one in r²SCAN+rVV10, in which the Hf atom has 5 F and 1 O as neighbours. An O and an F beside that atom have traded sites. With 1 H, 1 H lies under the surface, and no way there was calculated. So that state's energy isn't that of binding on top. With 2 H, a form with a ligand on a neighbouring atom may lie lower. With 2 H, 1 H lies under the surface, and no way there was calculated. So that state's energy isn't that of binding on top. The whole face can rebuild to a lower form. Its own record lists a doubt.", "r²SCAN+rVV10": 1.03, "HSE06-D3(BJ)": 0.98, "rev-vdW-DF2": 1.01, "RPBE": 1.05, "ωB97M-V": 0.94}, {"member": "amorphous ZrF₄", "note": "[Zr with 1 H] + SiH₄ → [Zr with 2 H] + SiH₃F. With 1 H, 1 H lies under the surface, and no way there was calculated. So that state's energy isn't that of binding on top. With 2 H, a form with a ligand on a neighbouring atom may lie lower. With 2 H, 2 H lie under the surface, and no way there was calculated. So that state's energy isn't that of binding on top. Its own record lists a doubt.", "r²SCAN+rVV10": 0.91, "ωB97M-V": 0.88}, {"member": "fluorinated anatase TiO₂(101), with 10.3 F per nm²", "note": "[Ti with 1 H] + SiH₄ → [Ti with 2 H] + SiH₃F. By a learned potential, the surface with 2 H on its Ti atom and 2 F fewer is metastable by about 2.7 eV.", "r²SCAN+rVV10": 0.55, "HSE06-D3(BJ)": 0.42, "rev-vdW-DF2": 0.54, "RPBE": 0.54, "ωB97M-V": 0.38}, {"member": "fluorinated bixbyite Y₂O₃(111), with 3.1 F per nm²", "note": "[Y with 1 H] + SiH₄ → [Y with 2 H] + SiH₃F. With 2 H, a form with a ligand on a neighbouring atom may lie lower.", "r²SCAN+rVV10": 1.32, "rev-vdW-DF2": 1.27, "ωB97M-V": 1.28}, {"member": "fluorinated monoclinic HfO₂(-111), with 18.3 F per nm²", "note": "[Hf with 1 H] + SiH₄ → [Hf with 2 H] + SiH₃F. It starts from a rebuilt surface, 1.19 eV below the prepared one in r²SCAN+rVV10, in which the Hf atom has already come out onto the surface, 6.3 Å from its site, and has 6 F as neighbours. An O and an F have also traded sites 8 Å from that atom, which gives 0.2 eV of that gain. With 1 H, 1 of the surface's own O has changed site. That state's energy includes this, on which the methods can differ much. With 1 H, the Hf atom has moved 6.5 Å from its place in the rebuilt surface. With 2 H, a form with a ligand on a neighbouring atom may lie lower. With 2 H, 1 of the surface's own O has changed site. That state's energy includes this, on which the methods can differ much. With 2 H, the Hf atom has sunk back towards the slab, which undoes part of the rebuilding. The whole face can rebuild to a lower form. Its own record lists a doubt.", "r²SCAN+rVV10": 0.78, "HSE06-D3(BJ)": 0.74, "rev-vdW-DF2": 0.82, "ωB97M-V": 0.92}, {"member": "fluorinated monoclinic ZrO₂(-111), with 18.0 F per nm²", "note": "[Zr with 1 H] + SiH₄ → [Zr with 2 H] + SiH₃F. It starts from a rebuilt surface, 0.85 eV below the prepared one in r²SCAN+rVV10, in which the Zr atom has already come out onto the surface, 6.4 Å from its site, and has 6 F as neighbours. An O and an F have also traded sites 8 Å from that atom, which gives 0.2 eV of that gain. With 1 H, 1 of the surface's own O has changed site. That state's energy includes this, on which the methods can differ much. With 1 H, the Zr atom has sunk back towards the slab, which undoes part of the rebuilding. With 2 H, a form with a ligand on a neighbouring atom may lie lower. With 2 H, 1 of the surface's own O has changed site. That state's energy includes this, on which the methods can differ much. With 2 H, the Zr atom has sunk back towards the slab, which undoes part of the rebuilding. The whole face can rebuild to a lower form. Its own record lists a doubt.", "r²SCAN+rVV10": 0.77, "HSE06-D3(BJ)": 0.54, "rev-vdW-DF2": 0.58, "RPBE": 0.3, "ωB97M-V": 0.77}, {"member": "fluorinated rutile SnO₂(110), with 9.3 F per nm²", "note": "[Sn with 1 H] + SiH₄ → [Sn with 2 H] + SiH₃F. With 2 H, 1 of the surface's own O has changed site. That state's energy includes this, on which the methods can differ much. By a learned potential, the surface with 2 H on its Sn atom and 2 F fewer is metastable by about 3.4 eV. Its own record lists a doubt.", "r²SCAN+rVV10": 1.42, "HSE06-D3(BJ)": 1.25, "rev-vdW-DF2": 1.15, "RPBE": 0.97, "ωB97M-V": 1.47}, {"member": "fluorinated wurtzite ZnO(10-10), with 11.9 F per nm²", "note": "[Zn with 1 H] + SiH₄ → [Zn with 2 H] + SiH₃F. With 1 H, 1 of the surface's own O has changed site. That state's energy includes this, on which the methods can differ much. With 1 H, the Zn atom has moved 4.3 Å from its site, and is already partly removed. With 2 H, 1 of the surface's own O has changed site. That state's energy includes this, on which the methods can differ much. With 2 H, the Zn atom has moved 4.4 Å from its site, and is already partly removed. By a learned potential, the surface with 1 H on its Zn atom and 1 F fewer is metastable by about 0.7 eV. The whole face can rebuild to a lower form.", "r²SCAN+rVV10": -0.21, "HSE06-D3(BJ)": -0.25, "rev-vdW-DF2": -0.28, "RPBE": -0.32, "ωB97M-V": -0.24}, {"member": "fluorinated α-Al₂O₃(0001), with 10.2 F per nm²", "note": "[Al with 1 H] + SiH₄ → [Al with 2 H] + SiH₃F. It starts from a rebuilt surface, 0.97 eV below the prepared one in r²SCAN+rVV10, in which the Al atom has moved 5.5 Å and has 3 F and 3 O as neighbours. With 1 H, 1 of the surface's own F has gone to a new site, and that state's energy includes this, on which the methods can differ much. With 2 H, a ligand is mainly bonded to a neighbouring Al atom. By a learned potential, the surface with 2 H on its Al atom and 2 F fewer is metastable by about 0.6 eV. Its own record lists a doubt.", "r²SCAN+rVV10": 1.18, "HSE06-D3(BJ)": 1.17, "rev-vdW-DF2": 1.14, "RPBE": 1.23, "ωB97M-V": 1.2}, {"member": "fluorinated α-Al₂O₃(0001), with 15.3 F per nm²", "note": "[Al with 1 H] + SiH₄ → [Al with 2 H] + SiH₃F. Its own record lists a doubt.", "r²SCAN+rVV10": 1.05, "HSE06-D3(BJ)": 0.93, "rev-vdW-DF2": 0.9, "RPBE": 0.73, "ωB97M-V": 1.01}, {"member": "fluorinated β-Ga₂O₃(010), with 11.6 F per nm²", "note": "[Ga with 1 H] + SiH₄ → [Ga with 2 H] + SiH₃F. With 1 H, 2 of the surface's own F have gone to new sites, and that state's energy includes this, on which the methods can differ much. With 2 H, 2 of the surface's own F have gone to new sites, and that state's energy includes this, on which the methods can differ much. By a learned potential, the surface with 2 H on its Ga atom and 2 F fewer is metastable by about 1.3 eV. The whole face can rebuild to a lower form.", "r²SCAN+rVV10": 0.44, "HSE06-D3(BJ)": 0.34, "rev-vdW-DF2": 0.27, "RPBE": 0.15, "ωB97M-V": 0.45}, {"member": "α-AlF₃(01-12) at its fivefold site", "note": "[Al with 1 H] + SiH₄ → [Al with 2 H] + SiH₃F. With 2 H, a form with a ligand on a neighbouring atom may lie lower. With 2 H, 1 H lies under the surface, and no way there was calculated. So that state's energy isn't that of binding on top. By a learned potential, the surface with 1 H on its Al atom and 1 F fewer is metastable by about 0.5 eV.", "r²SCAN+rVV10": 1.19, "HSE06-D3(BJ)": 1.06, "rev-vdW-DF2": 1.04, "RPBE": 0.9, "ωB97M-V": 1.15}, {"member": "α-AlF₃(01-12) at its sixfold site", "note": "[Al with 1 H] + SiH₄ → [Al with 2 H] + SiH₃F. With 2 H, a form with a ligand on a neighbouring atom may lie lower.", "r²SCAN+rVV10": 1.2, "HSE06-D3(BJ)": 1.08, "rev-vdW-DF2": 1.03, "RPBE": 0.87, "ωB97M-V": 1.15}, {"member": "α-AlF₃(01-12) with one added AlF₃ unit", "note": "[Al with 1 H] + SiH₄ → [Al with 2 H] + SiH₃F. By a learned potential, the surface with 2 H on its Al atom and 2 F fewer is metastable by about 0.2 eV.", "r²SCAN+rVV10": 1.18, "HSE06-D3(BJ)": 1.07, "rev-vdW-DF2": 1.03, "RPBE": 0.9, "ωB97M-V": 1.14}, {"member": "α-AlF₃(11-20)", "note": "[Al with 1 H] + SiH₄ → [Al with 2 H] + SiH₃F.", "r²SCAN+rVV10": 1.23, "HSE06-D3(BJ)": 1.11, "rev-vdW-DF2": 1.06, "RPBE": 0.89, "ωB97M-V": 1.2}, {"member": "β-PbF₂(111)", "note": "[Pb with 1 H] + SiH₄ → [Pb with 2 H] + SiH₃F. With 1 H, 1 H lies under the surface, and no way there was calculated. So that state's energy isn't that of binding on top. With 1 H, 1 of the surface's own F has gone to a new site, and that state's energy includes this, on which the methods can differ much. With 2 H, 1 H lies under the surface, and no way there was calculated. So that state's energy isn't that of binding on top. With 2 H, 2 of the surface's own F have gone to new sites, and that state's energy includes this, on which the methods can differ much. By a learned potential, the surface with 2 H on its Pb atom and 2 F fewer is metastable by about 1.4 eV. With a first anionic ligand this site rebuilds locally, which in three cases gained only 0.1 to 0.2 eV in r²SCAN+rVV10. The other methods probably differ mostly over that, and not over the exchange. The vacancy rebuilds likewise. The whole face can rebuild to a lower form. Its own record lists a doubt.", "r²SCAN+rVV10": 0.56, "HSE06-D3(BJ)": 0.41, "rev-vdW-DF2": 0.53, "RPBE": 0.43, "ωB97M-V": 0.55}, {"member": "β-ZrF₄(-111)", "note": "[Zr with 1 H] + SiH₄ → [Zr with 2 H] + SiH₃F. With 1 H, 1 H lies under the surface, and no way there was calculated. So that state's energy isn't that of binding on top. With 1 H, the Zr atom has moved 3.0 Å from its site. With 2 H, a form with a ligand on a neighbouring atom may lie lower. With 2 H, 1 H lies under the surface, and no way there was calculated. So that state's energy isn't that of binding on top. With 2 H, the Zr atom has moved 3.1 Å from its site.", "r²SCAN+rVV10": 0.73, "rev-vdW-DF2": 0.63, "ωB97M-V": 0.73}, {"member": "β-ZrF₄(100)", "note": "[Zr with 1 H] + SiH₄ → [Zr with 2 H] + SiH₃F. With 1 H, 1 H lies under the surface, and no way there was calculated. So that state's energy isn't that of binding on top. With 2 H, a form with a ligand on a neighbouring atom may lie lower. With 2 H, 1 H lies under the surface, and no way there was calculated. So that state's energy isn't that of binding on top.", "r²SCAN+rVV10": 1.1, "HSE06-D3(BJ)": 1.03, "rev-vdW-DF2": 1.08, "RPBE": 1.07, "ωB97M-V": 1.03}, {"member": "β-ZrF₄(100) with one added ZrF₄ unit", "note": "[Zr with 1 H] + SiH₄ → [Zr with 2 H] + SiH₃F. It starts from a rebuilt surface, 0.06 eV below the prepared one in r²SCAN+rVV10, in which the Zr atom has 6 F as neighbours. HSE06-D3(BJ), rev-vdW-DF2 and above all RPBE put the prepared surface below the rebuilt one, which shifts their values wherever only one side is rebuilt. With 1 H, 1 H lies under the surface, and no way there was calculated. So that state's energy isn't that of binding on top. With 2 H, a form with a ligand on a neighbouring atom may lie lower. With 2 H, the Zr atom has moved 2.8 Å from its place in the rebuilt surface.", "r²SCAN+rVV10": 0.8, "HSE06-D3(BJ)": 0.64, "rev-vdW-DF2": 0.64, "ωB97M-V": 0.83}]}, {"quantity": "the energy of the whole removal from this site by that reagent, in eV", "methods_and_checks": ["A model of a step in thermal atomic layer etching. Materials and reagents are varied systematically, so this pair needn't be a known or workable etch. Each value is the energy of its equation's right side less the left, so a large positive one is a very unfavourable step. What isn't in square brackets is a gas. Each gas is the one written molecule, though some would condense or form dimers, as those of Al and Ga do strongly. Plane-wave PAW DFT, with no zero-point terms. Learned potentials proposed the structures, r²SCAN+rVV10 converged them, and any other method is a single point on those. RPBE has no dispersion term, so can put a state that dispersion binds, as it does a large adsorbed molecule, far too high. This sort missed our check against the temperatures at which chlorosilanes and TiCl₄ begin to etch fluoride powders, which tests only an order. Over 17 cases, the energy of an atom's whole removal from one flat face in r²SCAN+rVV10 put 28 of 38 like pairs (74%) in the measured order, where the mark was 75% and chance gives 50%. Those cases rest on seven slabs, and no other ligand or sort of surface was tested. With two or more ligands on the atom, one search alone can miss a far lower form. "], "members": [{"member": "BaF₂(111)", "note": "[surface] + 2 SiH₄ → [vacancy] + BaH₂ + 2 SiH₃F.", "r²SCAN+rVV10": 8.54, "HSE06-D3(BJ)": 8.4, "rev-vdW-DF2": 8.13, "RPBE": 7.01, "ωB97M-V": 8.64}, {"member": "CaF₂(111)", "note": "[surface] + 2 SiH₄ → [vacancy] + CaH₂ + 2 SiH₃F.", "r²SCAN+rVV10": 8.92, "HSE06-D3(BJ)": 8.77, "rev-vdW-DF2": 8.35, "RPBE": 7.26, "ωB97M-V": 8.78}, {"member": "CdF₂(111)", "note": "[surface] + 2 SiH₄ → [vacancy] + CdH₂ + 2 SiH₃F.", "r²SCAN+rVV10": 2.94, "HSE06-D3(BJ)": 2.36, "rev-vdW-DF2": 2.01, "RPBE": 0.85, "ωB97M-V": 2.79}, {"member": "GaF₃(01-12) at its fivefold site", "note": "[surface] + 2 SiH₄ → [vacancy] + GaH₂F + 2 SiH₃F. In r²SCAN+rVV10 the vacancy can heal by 1.1 eV.", "r²SCAN+rVV10": 3.49, "HSE06-D3(BJ)": 3.01, "rev-vdW-DF2": 2.48, "RPBE": 1.17, "ωB97M-V": 3.19}, {"member": "HfF₄(-111)", "note": "[surface] + 2 SiH₄ → [vacancy] + HfH₂F₂ + 2 SiH₃F. This slab ends otherwise than ZrF₄'s of the same face, with two terminal F on the site for one, so their difference isn't the element's.", "r²SCAN+rVV10": 5.15, "HSE06-D3(BJ)": 4.9, "rev-vdW-DF2": 4.52, "ωB97M-V": 4.94}, {"member": "HfF₄(100)", "note": "[surface] + 2 SiH₄ → [vacancy] + HfH₂F₂ + 2 SiH₃F.", "r²SCAN+rVV10": 5.84, "HSE06-D3(BJ)": 5.33, "rev-vdW-DF2": 4.87, "RPBE": 3.02, "ωB97M-V": 5.67}, {"member": "HfF₄(100) with one added HfF₄ unit", "note": "[surface] + 2 SiH₄ → [vacancy] + HfH₂F₂ + 2 SiH₃F. It starts from a rebuilt surface, 0.09 eV below the prepared one in r²SCAN+rVV10, in which the Hf atom has 6 F as neighbours. HSE06-D3(BJ), rev-vdW-DF2 and above all RPBE put the prepared surface below the rebuilt one, which shifts their values wherever only one side is rebuilt.", "r²SCAN+rVV10": 4.4, "HSE06-D3(BJ)": 3.71, "rev-vdW-DF2": 3.44, "ωB97M-V": 4.25}, {"member": "InF₃(01-12)", "note": "[surface] + 2 SiH₄ → [vacancy] + InH₂F + 2 SiH₃F.", "r²SCAN+rVV10": 3.12, "HSE06-D3(BJ)": 2.65, "rev-vdW-DF2": 2.15, "RPBE": 1.01, "ωB97M-V": 2.82}, {"member": "LaF₃(0001)", "note": "[surface] + 2 SiH₄ → [vacancy] + LaH₂F + 2 SiH₃F.", "r²SCAN+rVV10": 9.06, "HSE06-D3(BJ)": 8.58, "rev-vdW-DF2": 8.17, "RPBE": 5.96, "ωB97M-V": 9.15}, {"member": "MgF₂(110)", "note": "[surface] + 2 SiH₄ → [vacancy] + MgH₂ + 2 SiH₃F. In r²SCAN+rVV10 the vacancy can heal by 1.0 eV.", "r²SCAN+rVV10": 7.38, "HSE06-D3(BJ)": 7.11, "rev-vdW-DF2": 6.59, "RPBE": 5.67, "ωB97M-V": 7.01}, {"member": "NiF₂(110)", "note": "[surface] + 2 SiH₄ → [vacancy] + NiH₂ + 2 SiH₃F. In r²SCAN+rVV10 another spin of NiH₂ lies within 0.3 eV, which the other methods didn't calculate and may prefer. In r²SCAN+rVV10 the vacancy can heal by 0.9 eV. HSE06-D3(BJ) and rev-vdW-DF2 are less sure here.", "r²SCAN+rVV10": 5.14, "HSE06-D3(BJ)": 4.72, "rev-vdW-DF2": 3.68, "RPBE": 2.42, "ωB97M-V": 5.02}, {"member": "SnF₄(001)", "note": "[surface] + 2 SiH₄ → [vacancy] + SnH₂F₂ + 2 SiH₃F.", "r²SCAN+rVV10": 2.81, "HSE06-D3(BJ)": 2.22, "rev-vdW-DF2": 1.52, "RPBE": -0.12, "ωB97M-V": 2.39}, {"member": "SrF₂(111)", "note": "[surface] + 2 SiH₄ → [vacancy] + SrH₂ + 2 SiH₃F.", "r²SCAN+rVV10": 9.14, "HSE06-D3(BJ)": 8.97, "rev-vdW-DF2": 8.61, "RPBE": 7.53, "ωB97M-V": 9.05}, {"member": "YF₃(010)", "note": "[surface] + 2 SiH₄ → [vacancy] + YH₂F + 2 SiH₃F.", "r²SCAN+rVV10": 9.14, "HSE06-D3(BJ)": 8.53, "rev-vdW-DF2": 8.23, "RPBE": 6.22, "ωB97M-V": 9.11}, {"member": "ZnF₂(110)", "note": "[surface] + 2 SiH₄ → [vacancy] + ZnH₂ + 2 SiH₃F. In r²SCAN+rVV10 the vacancy can heal by 0.7 eV.", "r²SCAN+rVV10": 2.76, "HSE06-D3(BJ)": 2.38, "rev-vdW-DF2": 1.88, "ωB97M-V": 2.5}, {"member": "amorphous AlF₃", "note": "[surface] + 2 SiH₄ → [vacancy] + AlH₂F + 2 SiH₃F. Its own record lists a doubt.", "r²SCAN+rVV10": 5.54, "HSE06-D3(BJ)": 5.04, "rev-vdW-DF2": 4.77, "RPBE": 3.57, "ωB97M-V": 5.25}, {"member": "amorphous AlOF", "note": "[surface] + 2 SiH₄ → [vacancy] + AlH₂F + 2 SiH₃F. It starts from a rebuilt surface, 0.21 eV below the prepared one in r²SCAN+rVV10, in which the Al atom has 4 F and 2 O as neighbours. An O and an F have also traded sites about 5 Å from that atom, which gives 0.05 eV of that gain. Around the vacancy, 1 of the surface's own O has changed site. That state's energy includes this, on which the methods can differ much. In r²SCAN+rVV10 the vacancy can heal by 0.8 eV. Its own record lists a doubt.", "r²SCAN+rVV10": 6.72, "HSE06-D3(BJ)": 6.35, "rev-vdW-DF2": 5.67, "RPBE": 3.94, "ωB97M-V": 6.46}, {"member": "amorphous Al₂O₃ with 7.2 F per nm²", "note": "[surface] + 2 SiH₄ → [vacancy] + AlH₂F + 2 SiH₃F. The whole face can rebuild to a lower form. Its own record lists a doubt.", "r²SCAN+rVV10": 4.48, "HSE06-D3(BJ)": 4.33, "rev-vdW-DF2": 3.84, "RPBE": 2.89, "ωB97M-V": 4.21}, {"member": "amorphous HfF₄", "note": "[surface] + 2 SiH₄ → [vacancy] + HfH₂F₂ + 2 SiH₃F. Its own record lists a doubt.", "r²SCAN+rVV10": 5.19, "HSE06-D3(BJ)": 4.83, "rev-vdW-DF2": 4.4, "RPBE": 2.93, "ωB97M-V": 5.04}, {"member": "amorphous HfOF₂", "note": "[surface] + 2 SiH₄ → [vacancy] + HfH₂F₂ + 2 SiH₃F. It starts from a rebuilt surface, 0.24 eV below the prepared one in r²SCAN+rVV10, in which the Hf atom has moved 2.1 Å and has 6 F and 1 O as neighbours. Its own record lists a doubt.", "r²SCAN+rVV10": 5.38, "HSE06-D3(BJ)": 4.75, "rev-vdW-DF2": 4.43, "ωB97M-V": 5.27}, {"member": "amorphous HfO₂ with 6.7 F per nm²", "note": "[surface] + 2 SiH₄ → [vacancy] + HfH₂F₂ + 2 SiH₃F. It starts from a rebuilt surface, 0.21 eV below the prepared one in r²SCAN+rVV10, in which the Hf atom has 5 F and 1 O as neighbours. An O and an F beside that atom have traded sites. Around the vacancy, 1 of the surface's own O has changed site. That state's energy includes this, on which the methods can differ much. The whole face can rebuild to a lower form. Its own record lists a doubt.", "r²SCAN+rVV10": 6.72, "HSE06-D3(BJ)": 6.37, "rev-vdW-DF2": 5.81, "RPBE": 4.19, "ωB97M-V": 6.65}, {"member": "amorphous ZrF₄", "note": "[surface] + 2 SiH₄ → [vacancy] + ZrH₂F₂ + 2 SiH₃F. Its own record lists a doubt.", "r²SCAN+rVV10": 5.29, "HSE06-D3(BJ)": 4.99, "rev-vdW-DF2": 4.74, "ωB97M-V": 5.13}, {"member": "fluorinated anatase TiO₂(101), with 10.3 F per nm²", "note": "[surface] + 2 SiH₄ → [vacancy] + TiH₂F₂ + 2 SiH₃F. Around the vacancy, 1 of the surface's own O has changed site. That state's energy includes this, on which the methods can differ much.", "r²SCAN+rVV10": 5.54, "HSE06-D3(BJ)": 5.41, "rev-vdW-DF2": 4.83, "RPBE": 3.22, "ωB97M-V": 5.14}, {"member": "fluorinated bixbyite Y₂O₃(111), with 3.1 F per nm²", "note": "[surface] + 2 SiH₄ → [vacancy] + YH₂F + 2 SiH₃F.", "r²SCAN+rVV10": 11.14, "HSE06-D3(BJ)": 10.87, "rev-vdW-DF2": 10.29, "RPBE": 8.54, "ωB97M-V": 11.3}, {"member": "fluorinated monoclinic HfO₂(-111), with 18.3 F per nm²", "note": "[surface] + 2 SiH₄ → [vacancy] + HfH₂F₂ + 2 SiH₃F. It starts from a rebuilt surface, 1.19 eV below the prepared one in r²SCAN+rVV10, in which the Hf atom has already come out onto the surface, 6.3 Å from its site, and has 6 F as neighbours. An O and an F have also traded sites 8 Å from that atom, which gives 0.2 eV of that gain. The whole face can rebuild to a lower form. Its own record lists a doubt.", "r²SCAN+rVV10": 4.97, "HSE06-D3(BJ)": 4.69, "rev-vdW-DF2": 4.37, "RPBE": 3.24, "ωB97M-V": 4.85}, {"member": "fluorinated monoclinic ZrO₂(-111), with 18.0 F per nm²", "note": "[surface] + 2 SiH₄ → [vacancy] + ZrH₂F₂ + 2 SiH₃F. It starts from a rebuilt surface, 0.85 eV below the prepared one in r²SCAN+rVV10, in which the Zr atom has already come out onto the surface, 6.4 Å from its site, and has 6 F as neighbours. An O and an F have also traded sites 8 Å from that atom, which gives 0.2 eV of that gain. The whole face can rebuild to a lower form. Its own record lists a doubt.", "r²SCAN+rVV10": 4.97, "HSE06-D3(BJ)": 4.72, "rev-vdW-DF2": 4.44, "RPBE": 3.29, "ωB97M-V": 4.86}, {"member": "fluorinated rutile SnO₂(110), with 9.3 F per nm²", "note": "[surface] + 2 SiH₄ → [vacancy] + SnH₂F₂ + 2 SiH₃F. Its own record lists a doubt.", "r²SCAN+rVV10": 4.2, "HSE06-D3(BJ)": 3.91, "rev-vdW-DF2": 2.93, "RPBE": 1.09, "ωB97M-V": 4.08}, {"member": "fluorinated wurtzite ZnO(10-10), with 11.9 F per nm²", "note": "[surface] + 2 SiH₄ → [vacancy] + ZnH₂ + 2 SiH₃F. Around the vacancy, 1 of the surface's own O has changed site. That state's energy includes this, on which the methods can differ much. The whole face can rebuild to a lower form.", "r²SCAN+rVV10": 1.5, "HSE06-D3(BJ)": 1.38, "rev-vdW-DF2": 1.0, "RPBE": 0.33, "ωB97M-V": 1.33}, {"member": "fluorinated α-Al₂O₃(0001), with 10.2 F per nm²", "note": "[surface] + 2 SiH₄ → [vacancy] + AlH₂F + 2 SiH₃F. It starts from a rebuilt surface, 0.97 eV below the prepared one in r²SCAN+rVV10, in which the Al atom has moved 5.5 Å and has 3 F and 3 O as neighbours. Its own record lists a doubt.", "r²SCAN+rVV10": 5.61, "HSE06-D3(BJ)": 5.4, "rev-vdW-DF2": 4.97, "RPBE": 4.0, "ωB97M-V": 5.36}, {"member": "fluorinated α-Al₂O₃(0001), with 15.3 F per nm²", "note": "[surface] + 2 SiH₄ → [vacancy] + AlH₂F + 2 SiH₃F. Its own record lists a doubt.", "r²SCAN+rVV10": 6.01, "HSE06-D3(BJ)": 5.72, "rev-vdW-DF2": 5.09, "RPBE": 3.59, "ωB97M-V": 5.72}, {"member": "fluorinated β-Ga₂O₃(010), with 11.6 F per nm²", "note": "[surface] + 2 SiH₄ → [vacancy] + GaH₂F + 2 SiH₃F. In r²SCAN+rVV10 the vacancy can heal by 1.2 eV. The whole face can rebuild to a lower form.", "r²SCAN+rVV10": 3.71, "HSE06-D3(BJ)": 3.13, "rev-vdW-DF2": 2.73, "RPBE": 1.1, "ωB97M-V": 3.55}, {"member": "α-AlF₃(01-12) at its fivefold site", "note": "[surface] + 2 SiH₄ → [vacancy] + AlH₂F + 2 SiH₃F. In r²SCAN+rVV10 the vacancy can heal by 0.7 eV.", "r²SCAN+rVV10": 6.85, "HSE06-D3(BJ)": 6.34, "rev-vdW-DF2": 5.84, "ωB97M-V": 6.52}, {"member": "α-AlF₃(01-12) at its sixfold site", "note": "[surface] + 2 SiH₄ → [vacancy] + AlH₂F + 2 SiH₃F. In r²SCAN+rVV10 the vacancy can heal by 0.8 eV.", "r²SCAN+rVV10": 6.91, "HSE06-D3(BJ)": 6.41, "rev-vdW-DF2": 5.9, "RPBE": 4.46, "ωB97M-V": 6.58}, {"member": "α-AlF₃(01-12) with one added AlF₃ unit", "note": "[surface] + 2 SiH₄ → [vacancy] + AlH₂F + 2 SiH₃F.", "r²SCAN+rVV10": 4.67, "HSE06-D3(BJ)": 4.3, "rev-vdW-DF2": 3.94, "RPBE": 2.96, "ωB97M-V": 4.37}, {"member": "α-AlF₃(11-20)", "note": "[surface] + 2 SiH₄ → [vacancy] + AlH₂F + 2 SiH₃F. In r²SCAN+rVV10 the vacancy can heal by 0.9 eV.", "r²SCAN+rVV10": 5.43, "HSE06-D3(BJ)": 5.02, "rev-vdW-DF2": 4.61, "ωB97M-V": 5.11}, {"member": "β-PbF₂(111)", "note": "[surface] + 2 SiH₄ → [vacancy] + PbH₂ + 2 SiH₃F. With a first anionic ligand this site rebuilds locally, which in three cases gained only 0.1 to 0.2 eV in r²SCAN+rVV10. The other methods probably differ mostly over that, and not over the exchange. The vacancy rebuilds likewise. The whole face can rebuild to a lower form. Its own record lists a doubt.", "r²SCAN+rVV10": 2.71, "HSE06-D3(BJ)": 2.98, "rev-vdW-DF2": 3.33, "RPBE": 3.08, "ωB97M-V": 2.59}, {"member": "β-ZrF₄(-111)", "note": "[surface] + 2 SiH₄ → [vacancy] + ZrH₂F₂ + 2 SiH₃F.", "r²SCAN+rVV10": 5.06, "HSE06-D3(BJ)": 4.67, "rev-vdW-DF2": 4.37, "RPBE": 2.92, "ωB97M-V": 4.9}, {"member": "β-ZrF₄(100)", "note": "[surface] + 2 SiH₄ → [vacancy] + ZrH₂F₂ + 2 SiH₃F.", "r²SCAN+rVV10": 5.77, "HSE06-D3(BJ)": 5.36, "rev-vdW-DF2": 4.91, "RPBE": 3.05, "ωB97M-V": 5.65}, {"member": "β-ZrF₄(100) with one added ZrF₄ unit", "note": "[surface] + 2 SiH₄ → [vacancy] + ZrH₂F₂ + 2 SiH₃F. It starts from a rebuilt surface, 0.06 eV below the prepared one in r²SCAN+rVV10, in which the Zr atom has 6 F as neighbours. HSE06-D3(BJ), rev-vdW-DF2 and above all RPBE put the prepared surface below the rebuilt one, which shifts their values wherever only one side is rebuilt.", "r²SCAN+rVV10": 4.41, "HSE06-D3(BJ)": 3.79, "rev-vdW-DF2": 3.56, "ωB97M-V": 4.27}]}]}